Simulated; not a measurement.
{"material": "Li in Pd at 800 K", "family": "solutes at the grain boundaries of liners, plugs and other chip metals", "design": {"metal": "Pd", "solute": "Li", "kelvin": 800}, "subject": "A solute's segregation to high-angle grain boundaries of a metal", "method": "The DFT code: r²SCAN with PAW at 420 eV and Gaussian smearing of 0.2 eV, extrapolated to none, with spin where the host is Co, and a starting spin on solutes that may keep one. One solute lies in a crystal of 96 to 128 atoms, or at one of three high-angle boundaries in a periodic bicrystal of 80 to 112. The learned potential PET-OMat (or PET-MAD, for Ti, and for O and F in Co, Mo and W) picks up to four sites at each, and DFT relaxes them. The boundaries' widths, the harmonic vibrations and the thermal expansion come from such a potential. White and Coghlan's isotherm combines the sites. Each energy is corrected, from DFT's stress, for the strain that the cell would release if the grain could swell or the boundary widen. The boundary's stiffness is the potential's.", "check_against_measurements": {"summary": "No usable free energy of one solute was found measured in any of these metals, so the checks are on others. On fourteen pairs in Cu, Ni, Al, Pt and Nb, the change between two solutes was 0.28 eV off, against 0.46 for predicting no change, and on ten in Fe it was 0.55 against 0.35, mostly since P and S were 1.1 and 0.7 eV too strong, with nearly every large change in the right direction. The measured values were about 0.6 of ours, so the error grows with the strength. Four pairs in hcp metals were checked, which is too few for a verdict. Ca and Y in Mg (−0.37 and −0.25 eV) were near the −0.32 and −0.27 that we derived from single boundaries' profiles (Mouhib 2024, whose own value from the peak is about −0.16, and Robson 2016). Co and Cr in Zr were too strong by 1.2 and 0.5 eV, against tracer diffusion's −0.07 and 0 (Corvalán Moya 2007), and the cause is unchecked. In an as-grown Ru film, which needn't be at equilibrium, one impurity that segregates in our calculation wasn't enriched at the boundaries (Wang and co-workers). Nothing checks the deepest site or the added volume, and the clean boundaries' energies, which the reports print, failed a check against hot metals, by threefold in W and Mo.", "properties": {"free energy of segregation to the boundaries": {"bar": "unchecked", "least_change_taken_as_resolved": "0.7 eV"}}, "failed": {"a clean boundary's energy": "an error in a change of 0.60 in the logarithm, against a bar of 0.30 and 0.50 for predicting no change"}}, "limits": "Three ordered boundaries stand for a polycrystal's. The sites fill independently, so solutes neither attract nor repel one another, beyond their own images 5 to 10 Å away. Whether the solute would dissolve or precipitate isn't tested. A site is set aside if the boundary rebuilds around it and stays so without the solute. In the small cell one grain can slide about 1 Å towards a solute. Such sites are kept, and their number is rough. A solute with no preference comes out near −0.05 eV, since the sites that are counted can make several monolayers. The boundaries in Ti, hcp Co and Au include twins or other boundaries of low energy, since some that are more general rebuild in the potential. r²SCAN in the DFT code gives hcp Co a fault of −75 mJ/m², against a measured 27 (Korner 1983), and magnetises Pd, which is held nonmagnetic here. The causes are unchecked. A solute with spin starts from one state in each cell, and no lower one is sought. In test cells of non-magnetic metals, of which only Cu's had a grain boundary, other starts lowered none by more than 0.13 eV, except Co in Au (0.7 eV). At the twist boundaries of Ti and hcp Co, the k-mesh lacks some of the cell's symmetry along its long axis, which the DFT code may warn of. The effect wasn't measured.", "values": [{"property": "volume that one dissolved atom adds", "value": -2.606, "unit": "Å³"}, {"property": "free energy of segregation to the boundaries", "value": -0.014, "unit": "eV"}, {"property": "segregation energy at the deepest site that was calculated", "value": -0.168, "unit": "eV"}], "free_energy_of_segregation_eV_by_kelvin": {"400": -0.047, "500": -0.036, "600": -0.027, "700": -0.019, "800": -0.014, "900": -0.01}, "report": "Pd is fcc here, with a = 3.908 Å and a bulk modulus of 184 GPa.\nIn the grain, Li (in place of one Pd, 12 neighbours at 2.73 Å and the next at 3.90) changes the volume by -2.61 Å³, or -17% of one Pd atom's. The learned potential PET-OMat relaxed that cell, and r²SCAN's forces on it were too small to ask for a further step.\nThe energy to move one Li from the grain to each site, without vibrations, so that a negative one attracts it. The learned potential PET-OMat picked and first relaxed these sites, and r²SCAN in the DFT code relaxed them further wherever its forces asked for that. A site's number names a place in that clean boundary, and is the same for every solute in this metal. Its count can take in other sites that are nearly alike.\n  Σ5(210) tilt, clean 0.96 J/m² at 0 K:\n    -0.17 eV, counted as 11.7 sites/nm² (in place of one Pd, 0.1 Å from site 2, 10 neighbours at 2.34–2.96 Å and the next at 3.72)\n    -0.12 eV, counted as 5.9 sites/nm² (interstitial, 9 neighbours at 2.32–2.76 Å and the next at 3.15)\n    -0.01 eV, counted as 5.9 sites/nm² (in place of one Pd, 0.2 Å from site 3, 11 neighbours at 2.62–2.95 Å and the next at 3.52)\n  Σ9(221) tilt, clean 0.80 J/m² at 0 K:\n    -0.07 eV, counted as 4.4 sites/nm² (in place of one Pd, 0.0 Å from site 8, with like sites only 2.76 Å apart, 12 neighbours at 2.64–2.80 Å and the next at 3.85)\n    -0.05 eV, counted as 8.7 sites/nm² (in place of one Pd, 0.1 Å from site 2, with like sites only 2.76 Å apart, 10 neighbours at 2.51–2.85 Å and the next at 3.28)\n    -0.01 eV, counted as 8.7 sites/nm² (in place of one Pd, 0.0 Å from site 9, with like sites only 2.75 Å apart, 12 neighbours at 2.71–2.80 Å and the next at 3.83)\n    +0.15 eV, counted as 8.7 sites/nm² (interstitial, with like sites only 2.75 Å apart, 8 neighbours at 2.25–2.52 Å and the next at 3.42)\n  Σ5(100) twist, clean 0.73 J/m² at 0 K:\n    -0.04 eV, counted as 21.0 sites/nm² (in place of one Pd, 0.0 Å from site 3, with like sites only 2.72 Å apart, 12 neighbours at 2.67–2.86 Å and the next at 3.84)\n    +0.06 eV, counted as 21.0 sites/nm² (in place of one Pd, 0.0 Å from site 1, with like sites only 2.55 Å apart, 10 neighbours at 2.47–2.86 Å and the next at 3.48)\n    +0.11 eV, counted as 5.2 sites/nm² (in place of one Pd, 0.0 Å from site 4, 12 neighbours at 2.70–2.76 Å and the next at 3.80)\n    +0.46 eV, counted as 10.5 sites/nm² (interstitial, with like sites only 2.66 Å apart, 10 neighbours at 2.32–2.97 Å and the next at 4.06)\nTo the three boundaries together, at 800 K and a quarter of a monolayer, the free energy of segregation is -0.01 eV. It would be -0.12 without the vibrations and thermal expansion, which are the learned potential's, on the structures that it relaxed.", "cells": [{"cell": "clean grain", "k_mesh": [6, 6, 6], "energy_eV": -754458.8097940629, "stress_GPa": [[-0.1881, 0.0, 0.0], [0.0, -0.1881, -0.0], [0.0, -0.0, -0.1881]], "total_site_moment_bohr_magnetons": 0.0, "start_made_by": "the ideal lattice", "start_angstrom": {"symbols": ["Pd", "Pd", "Pd", "Pd", "Pd", "Pd", "Pd", "Pd", "Pd", "Pd", "Pd", "Pd", "Pd", "Pd", "Pd", "Pd", "Pd", "Pd", "Pd", "Pd", "Pd", "Pd", "Pd", "Pd", "Pd", "Pd", "Pd", "Pd", "Pd", "Pd", "Pd", "Pd", "Pd", "Pd", "Pd", "Pd", "Pd", "Pd", "Pd", "Pd", "Pd", "Pd", "Pd", "Pd", "Pd", "Pd", "Pd", "Pd", "Pd", "Pd", "Pd", "Pd", "Pd", "Pd", "Pd", "Pd", "Pd", "Pd", "Pd", "Pd", "Pd", "Pd", "Pd", "Pd", "Pd", "Pd", "Pd", "Pd", "Pd", "Pd", "Pd", "Pd", "Pd", "Pd", "Pd", "Pd", "Pd", "Pd", "Pd", "Pd", "Pd", "Pd", "Pd", "Pd", "Pd", "Pd", "Pd", "Pd", "Pd", "Pd", "Pd", "Pd", "Pd", "Pd", "Pd", "Pd", "Pd", "Pd", "Pd", "Pd", "Pd", "Pd", "Pd", "Pd", "Pd", "Pd", "Pd", "Pd"], "cell": [[11.7243, 0.0, 0.0], [0.0, 11.7243, 0.0], [0.0, 0.0, 11.7243]], "positions": [[0.0, 0.0, 0.0], [0.0, 1.95405, 1.95405], [1.95405, 0.0, 1.95405], [1.95405, 1.95405, 0.0], [0.0, 0.0, 3.9081], [0.0, 1.95405, 5.86215], [1.95405, 0.0, 5.86215], [1.95405, 1.95405, 3.9081], [0.0, 0.0, 7.8162], [0.0, 1.95405, 9.77025], [1.95405, 0.0, 9.77025], [1.95405, 1.95405, 7.8162], [0.0, 3.9081, 0.0], [0.0, 5.86215, 1.95405], [1.95405, 3.9081, 1.95405], [1.95405, 5.86215, 0.0], [0.0, 3.9081, 3.9081], [0.0, 5.86215, 5.86215], [1.95405, 3.9081, 5.86215], [1.95405, 5.86215, 3.9081], [0.0, 3.9081, 7.8162], [0.0, 5.86215, 9.77025], [1.95405, 3.9081, 9.77025], [1.95405, 5.86215, 7.8162], [0.0, 7.8162, 0.0], [0.0, 9.77025, 1.95405], [1.95405, 7.8162, 1.95405], [1.95405, 9.77025, 0.0], [0.0, 7.8162, 3.9081], [0.0, 9.77025, 5.86215], [1.95405, 7.8162, 5.86215], [1.95405, 9.77025, 3.9081], [0.0, 7.8162, 7.8162], [0.0, 9.77025, 9.77025], [1.95405, 7.8162, 9.77025], [1.95405, 9.77025, 7.8162], [3.9081, 0.0, 0.0], [3.9081, 1.95405, 1.95405], [5.86215, 0.0, 1.95405], [5.86215, 1.95405, 0.0], [3.9081, 0.0, 3.9081], [3.9081, 1.95405, 5.86215], [5.86215, 0.0, 5.86215], [5.86215, 1.95405, 3.9081], [3.9081, 0.0, 7.8162], [3.9081, 1.95405, 9.77025], [5.86215, 0.0, 9.77025], [5.86215, 1.95405, 7.8162], [3.9081, 3.9081, 0.0], [3.9081, 5.86215, 1.95405], [5.86215, 3.9081, 1.95405], [5.86215, 5.86215, 0.0], [3.9081, 3.9081, 3.9081], [3.9081, 5.86215, 5.86215], [5.86215, 3.9081, 5.86215], [5.86215, 5.86215, 3.9081], [3.9081, 3.9081, 7.8162], [3.9081, 5.86215, 9.77025], [5.86215, 3.9081, 9.77025], [5.86215, 5.86215, 7.8162], [3.9081, 7.8162, 0.0], [3.9081, 9.77025, 1.95405], [5.86215, 7.8162, 1.95405], [5.86215, 9.77025, 0.0], [3.9081, 7.8162, 3.9081], [3.9081, 9.77025, 5.86215], [5.86215, 7.8162, 5.86215], [5.86215, 9.77025, 3.9081], [3.9081, 7.8162, 7.8162], [3.9081, 9.77025, 9.77025], [5.86215, 7.8162, 9.77025], [5.86215, 9.77025, 7.8162], [7.8162, 0.0, 0.0], [7.8162, 1.95405, 1.95405], [9.77025, 0.0, 1.95405], [9.77025, 1.95405, 0.0], [7.8162, 0.0, 3.9081], [7.8162, 1.95405, 5.86215], [9.77025, 0.0, 5.86215], [9.77025, 1.95405, 3.9081], [7.8162, 0.0, 7.8162], [7.8162, 1.95405, 9.77025], [9.77025, 0.0, 9.77025], [9.77025, 1.95405, 7.8162], [7.8162, 3.9081, 0.0], [7.8162, 5.86215, 1.95405], [9.77025, 3.9081, 1.95405], [9.77025, 5.86215, 0.0], [7.8162, 3.9081, 3.9081], [7.8162, 5.86215, 5.86215], [9.77025, 3.9081, 5.86215], [9.77025, 5.86215, 3.9081], [7.8162, 3.9081, 7.8162], [7.8162, 5.86215, 9.77025], [9.77025, 3.9081, 9.77025], [9.77025, 5.86215, 7.8162], [7.8162, 7.8162, 0.0], [7.8162, 9.77025, 1.95405], [9.77025, 7.8162, 1.95405], [9.77025, 9.77025, 0.0], [7.8162, 7.8162, 3.9081], [7.8162, 9.77025, 5.86215], [9.77025, 7.8162, 5.86215], [9.77025, 9.77025, 3.9081], [7.8162, 7.8162, 7.8162], [7.8162, 9.77025, 9.77025], [9.77025, 7.8162, 9.77025], [9.77025, 9.77025, 7.8162]]}, "relaxed_by_dft_angstrom": {"symbols": ["Pd", "Pd", "Pd", "Pd", "Pd", "Pd", "Pd", "Pd", "Pd", "Pd", "Pd", "Pd", "Pd", "Pd", "Pd", "Pd", "Pd", "Pd", "Pd", "Pd", "Pd", "Pd", "Pd", "Pd", "Pd", "Pd", "Pd", "Pd", "Pd", "Pd", "Pd", "Pd", "Pd", "Pd", "Pd", "Pd", "Pd", "Pd", "Pd", "Pd", "Pd", "Pd", "Pd", "Pd", "Pd", "Pd", "Pd", "Pd", "Pd", "Pd", "Pd", "Pd", "Pd", "Pd", "Pd", "Pd", "Pd", "Pd", "Pd", "Pd", "Pd", "Pd", "Pd", "Pd", "Pd", "Pd", "Pd", "Pd", "Pd", "Pd", "Pd", "Pd", "Pd", "Pd", "Pd", "Pd", "Pd", "Pd", "Pd", "Pd", "Pd", "Pd", "Pd", "Pd", "Pd", "Pd", "Pd", "Pd", "Pd", "Pd", "Pd", "Pd", "Pd", "Pd", "Pd", "Pd", "Pd", "Pd", "Pd", "Pd", "Pd", "Pd", "Pd", "Pd", "Pd", "Pd", "Pd", "Pd"], "cell": [[11.7243, 0.0, 0.0], [0.0, 11.7243, 0.0], [0.0, 0.0, 11.7243]], "positions": [[0.0, 0.0, 0.0], [0.0, 1.95405, 1.95405], [1.95405, 0.0, 1.95405], [1.95405, 1.95405, 0.0], [0.0, 0.0, 3.9081], [0.0, 1.95405, 5.86215], [1.95405, 0.0, 5.86215], [1.95405, 1.95405, 3.9081], [0.0, 0.0, 7.8162], [0.0, 1.95405, 9.77025], [1.95405, 0.0, 9.77025], [1.95405, 1.95405, 7.8162], [0.0, 3.9081, 0.0], [0.0, 5.86215, 1.95405], [1.95405, 3.9081, 1.95405], [1.95405, 5.86215, 0.0], [0.0, 3.9081, 3.9081], [0.0, 5.86215, 5.86215], [1.95405, 3.9081, 5.86215], [1.95405, 5.86215, 3.9081], [0.0, 3.9081, 7.8162], [0.0, 5.86215, 9.77025], [1.95405, 3.9081, 9.77025], [1.95405, 5.86215, 7.8162], [0.0, 7.8162, 0.0], [0.0, 9.77025, 1.95405], [1.95405, 7.8162, 1.95405], [1.95405, 9.77025, 0.0], [0.0, 7.8162, 3.9081], [0.0, 9.77025, 5.86215], [1.95405, 7.8162, 5.86215], [1.95405, 9.77025, 3.9081], [0.0, 7.8162, 7.8162], [0.0, 9.77025, 9.77025], [1.95405, 7.8162, 9.77025], [1.95405, 9.77025, 7.8162], [3.9081, 0.0, 0.0], [3.9081, 1.95405, 1.95405], [5.86215, 0.0, 1.95405], [5.86215, 1.95405, 0.0], [3.9081, 0.0, 3.9081], [3.9081, 1.95405, 5.86215], [5.86215, 0.0, 5.86215], [5.86215, 1.95405, 3.9081], [3.9081, 0.0, 7.8162], [3.9081, 1.95405, 9.77025], [5.86215, 0.0, 9.77025], [5.86215, 1.95405, 7.8162], [3.9081, 3.9081, 0.0], [3.9081, 5.86215, 1.95405], [5.86215, 3.9081, 1.95405], [5.86215, 5.86215, 0.0], [3.9081, 3.9081, 3.9081], [3.9081, 5.86215, 5.86215], [5.86215, 3.9081, 5.86215], [5.86215, 5.86215, 3.9081], [3.9081, 3.9081, 7.8162], [3.9081, 5.86215, 9.77025], [5.86215, 3.9081, 9.77025], [5.86215, 5.86215, 7.8162], [3.9081, 7.8162, 0.0], [3.9081, 9.77025, 1.95405], [5.86215, 7.8162, 1.95405], [5.86215, 9.77025, 0.0], [3.9081, 7.8162, 3.9081], [3.9081, 9.77025, 5.86215], [5.86215, 7.8162, 5.86215], [5.86215, 9.77025, 3.9081], [3.9081, 7.8162, 7.8162], [3.9081, 9.77025, 9.77025], [5.86215, 7.8162, 9.77025], [5.86215, 9.77025, 7.8162], [7.8162, 0.0, 0.0], [7.8162, 1.95405, 1.95405], [9.77025, 0.0, 1.95405], [9.77025, 1.95405, 0.0], [7.8162, 0.0, 3.9081], [7.8162, 1.95405, 5.86215], [9.77025, 0.0, 5.86215], [9.77025, 1.95405, 3.9081], [7.8162, 0.0, 7.8162], [7.8162, 1.95405, 9.77025], [9.77025, 0.0, 9.77025], [9.77025, 1.95405, 7.8162], [7.8162, 3.9081, 0.0], [7.8162, 5.86215, 1.95405], [9.77025, 3.9081, 1.95405], [9.77025, 5.86215, 0.0], [7.8162, 3.9081, 3.9081], [7.8162, 5.86215, 5.86215], [9.77025, 3.9081, 5.86215], [9.77025, 5.86215, 3.9081], [7.8162, 3.9081, 7.8162], [7.8162, 5.86215, 9.77025], [9.77025, 3.9081, 9.77025], [9.77025, 5.86215, 7.8162], [7.8162, 7.8162, 0.0], [7.8162, 9.77025, 1.95405], [9.77025, 7.8162, 1.95405], [9.77025, 9.77025, 0.0], [7.8162, 7.8162, 3.9081], [7.8162, 9.77025, 5.86215], [9.77025, 7.8162, 5.86215], [9.77025, 9.77025, 3.9081], [7.8162, 7.8162, 7.8162], [7.8162, 9.77025, 9.77025], [9.77025, 7.8162, 9.77025], [9.77025, 9.77025, 7.8162]]}}, {"cell": "grain with one Li", "site": "in place of one Pd, 12 neighbours at 2.73 Å and the next at 3.90", "energy_from_the_grain_eV": 0.0, "k_mesh": [6, 6, 6], "energy_eV": -747679.3318922495, "stress_GPa": [[0.1102, 0.0, 0.0], [0.0, 0.1102, -0.0], [0.0, -0.0, 0.1102]], "total_site_moment_bohr_magnetons": 0.0, "start_made_by": "relaxation in the learned potential PET-OMat", "start_angstrom": {"symbols": ["Li", "Pd", "Pd", "Pd", "Pd", "Pd", "Pd", "Pd", "Pd", "Pd", "Pd", "Pd", "Pd", "Pd", "Pd", "Pd", "Pd", "Pd", "Pd", "Pd", "Pd", "Pd", "Pd", "Pd", "Pd", "Pd", "Pd", "Pd", "Pd", "Pd", "Pd", "Pd", "Pd", "Pd", "Pd", "Pd", "Pd", "Pd", "Pd", "Pd", "Pd", "Pd", "Pd", "Pd", "Pd", "Pd", "Pd", "Pd", "Pd", "Pd", "Pd", "Pd", "Pd", "Pd", "Pd", "Pd", "Pd", "Pd", "Pd", "Pd", "Pd", "Pd", "Pd", "Pd", "Pd", "Pd", "Pd", "Pd", "Pd", "Pd", "Pd", "Pd", "Pd", "Pd", "Pd", "Pd", "Pd", "Pd", "Pd", "Pd", "Pd", "Pd", "Pd", "Pd", "Pd", "Pd", "Pd", "Pd", "Pd", "Pd", "Pd", "Pd", "Pd", "Pd", "Pd", "Pd", "Pd", "Pd", "Pd", "Pd", "Pd", "Pd", "Pd", "Pd", "Pd", "Pd", "Pd", "Pd"], "cell": [[11.7243, 0.0, 0.0], [0.0, 11.7243, 0.0], [0.0, 0.0, 11.7243]], "positions": [[0.001141, 0.002503, 0.005775], [0.001141, 1.935952, 1.939224], [1.93459, 0.002503, 1.939224], [1.93459, 1.935952, 0.005775], [0.001141, 0.002503, 3.909069], [0.001141, 1.955468, 5.867925], [1.954107, 0.002503, 5.867925], [1.948669, 1.95003, 3.905616], [0.001141, 0.002503, 7.826781], [0.001141, 1.935952, 9.796626], [1.93459, 0.002503, 9.796626], [1.948669, 1.95003, 7.830234], [0.001141, 3.905797, 0.005775], [0.001141, 5.864653, 1.95874], [1.948669, 3.902344, 1.953302], [1.954107, 5.864653, 0.005775], [0.001141, 3.91368, 3.916952], [0.001141, 5.864653, 5.867925], [1.955295, 3.907287, 5.867925], [1.955295, 5.864653, 3.910559], [0.001141, 3.91368, 7.818899], [0.001141, 5.864653, 9.77711], [1.948669, 3.902344, 9.782548], [1.955295, 5.864653, 7.825291], [0.001141, 7.823509, 0.005775], [0.001141, 9.793354, 1.939224], [1.948669, 7.826962, 1.953302], [1.93459, 9.793354, 0.005775], [0.001141, 7.815627, 3.916952], [0.001141, 9.773838, 5.867925], [1.955295, 7.822019, 5.867925], [1.948669, 9.779276, 3.905616], [0.001141, 7.815627, 7.818899], [0.001141, 9.793354, 9.796626], [1.948669, 7.826962, 9.782548], [1.948669, 9.779276, 7.830234], [3.904436, 0.002503, 0.005775], [3.900982, 1.95003, 1.953302], [5.863291, 0.002503, 1.95874], [5.863291, 1.955468, 0.005775], [3.912318, 0.002503, 3.916952], [3.905925, 1.956657, 5.867925], [5.863291, 0.002503, 5.867925], [5.863291, 1.956657, 3.910559], [3.912318, 0.002503, 7.818899], [3.900982, 1.95003, 9.782548], [5.863291, 0.002503, 9.77711], [5.863291, 1.956657, 7.825291], [3.912318, 3.91368, 0.005775], [3.905925, 5.864653, 1.959929], [5.863291, 3.907287, 1.959929], [5.863291, 5.864653, 0.005775], [3.905358, 3.906719, 3.909991], [3.908119, 5.864653, 5.867925], [5.863291, 3.909481, 5.867925], [5.863291, 5.864653, 3.912753], [3.905358, 3.906719, 7.825859], [3.905925, 5.864653, 9.775921], [5.863291, 3.907287, 9.775921], [5.863291, 5.864653, 7.823097], [3.912318, 7.815627, 0.005775], [3.900982, 9.779276, 1.953302], [5.863291, 7.822019, 1.959929], [5.863291, 9.773838, 0.005775], [3.905358, 7.822587, 3.909991], [3.905925, 9.772649, 5.867925], [5.863291, 7.819825, 5.867925], [5.863291, 9.772649, 3.910559], [3.905358, 7.822587, 7.825859], [3.900982, 9.779276, 9.782548], [5.863291, 7.822019, 9.775921], [5.863291, 9.772649, 7.825291], [7.822147, 0.002503, 0.005775], [7.825601, 1.95003, 1.953302], [9.791993, 0.002503, 1.939224], [9.791993, 1.935952, 0.005775], [7.814265, 0.002503, 3.916952], [7.820657, 1.956657, 5.867925], [9.772476, 0.002503, 5.867925], [9.777914, 1.95003, 3.905616], [7.814265, 0.002503, 7.818899], [7.825601, 1.95003, 9.782548], [9.791993, 0.002503, 9.796626], [9.777914, 1.95003, 7.830234], [7.814265, 3.91368, 0.005775], [7.820657, 5.864653, 1.959929], [9.777914, 3.902344, 1.953302], [9.772476, 5.864653, 0.005775], [7.821225, 3.906719, 3.909991], [7.818463, 5.864653, 5.867925], [9.771288, 3.907287, 5.867925], [9.771288, 5.864653, 3.910559], [7.821225, 3.906719, 7.825859], [7.820657, 5.864653, 9.775921], [9.777914, 3.902344, 9.782548], [9.771288, 5.864653, 7.825291], [7.814265, 7.815627, 0.005775], [7.825601, 9.779276, 1.953302], [9.777914, 7.826962, 1.953302], [9.791993, 9.793354, 0.005775], [7.821225, 7.822587, 3.909991], [7.820657, 9.772649, 5.867925], [9.771288, 7.822019, 5.867925], [9.777914, 9.779276, 3.905616], [7.821225, 7.822587, 7.825859], [7.825601, 9.779276, 9.782548], [9.777914, 7.826962, 9.782548], [9.777914, 9.779276, 7.830234]]}, "relaxed_by_dft_angstrom": {"symbols": ["Li", "Pd", "Pd", "Pd", "Pd", "Pd", "Pd", "Pd", "Pd", "Pd", "Pd", "Pd", "Pd", "Pd", "Pd", "Pd", "Pd", "Pd", "Pd", "Pd", "Pd", "Pd", "Pd", "Pd", "Pd", "Pd", "Pd", "Pd", "Pd", "Pd", "Pd", "Pd", "Pd", "Pd", "Pd", "Pd", "Pd", "Pd", "Pd", "Pd", "Pd", "Pd", "Pd", "Pd", "Pd", "Pd", "Pd", "Pd", "Pd", "Pd", "Pd", "Pd", "Pd", "Pd", "Pd", "Pd", "Pd", "Pd", "Pd", "Pd", "Pd", "Pd", "Pd", "Pd", "Pd", "Pd", "Pd", "Pd", "Pd", "Pd", "Pd", "Pd", "Pd", "Pd", "Pd", "Pd", "Pd", "Pd", "Pd", "Pd", "Pd", "Pd", "Pd", "Pd", "Pd", "Pd", "Pd", "Pd", "Pd", "Pd", "Pd", "Pd", "Pd", "Pd", "Pd", "Pd", "Pd", "Pd", "Pd", "Pd", "Pd", "Pd", "Pd", "Pd", "Pd", "Pd", "Pd", "Pd"], "cell": [[11.7243, 0.0, 0.0], [0.0, 11.7243, 0.0], [0.0, 0.0, 11.7243]], "positions": [[0.001141, 0.002503, 0.005775], [0.001141, 1.935952, 1.939224], [1.93459, 0.002503, 1.939224], [1.93459, 1.935952, 0.005775], [0.001141, 0.002503, 3.909069], [0.001141, 1.955468, 5.867925], [1.954106, 0.002503, 5.867925], [1.948668, 1.95003, 3.905616], [0.001141, 0.002503, 7.826781], [0.001141, 1.935952, 9.796626], [1.93459, 0.002503, 9.796626], [1.948668, 1.95003, 7.830234], [0.001141, 3.905797, 0.005775], [0.001141, 5.864653, 1.95874], [1.948668, 3.902344, 1.953302], [1.954106, 5.864653, 0.005775], [0.001141, 3.91368, 3.916952], [0.001141, 5.864653, 5.867925], [1.955295, 3.907287, 5.867925], [1.955295, 5.864653, 3.910559], [0.001141, 3.91368, 7.818899], [0.001141, 5.864653, 9.77711], [1.948668, 3.902344, 9.782548], [1.955295, 5.864653, 7.825291], [0.001141, 7.823509, 0.005775], [0.001141, 9.793354, 1.939224], [1.948668, 7.826962, 1.953302], [1.93459, 9.793354, 0.005775], [0.001141, 7.815627, 3.916952], [0.001141, 9.773838, 5.867925], [1.955295, 7.822019, 5.867925], [1.948668, 9.779276, 3.905616], [0.001141, 7.815627, 7.818899], [0.001141, 9.793354, 9.796626], [1.948668, 7.826962, 9.782548], [1.948668, 9.779276, 7.830234], [3.904435, 0.002503, 0.005775], [3.900982, 1.95003, 1.953302], [5.863291, 0.002503, 1.95874], [5.863291, 1.955468, 0.005775], [3.912318, 0.002503, 3.916952], [3.905925, 1.956657, 5.867925], [5.863291, 0.002503, 5.867925], [5.863291, 1.956657, 3.910559], [3.912318, 0.002503, 7.818899], [3.900982, 1.95003, 9.782548], [5.863291, 0.002503, 9.77711], [5.863291, 1.956657, 7.825291], [3.912318, 3.91368, 0.005775], [3.905925, 5.864653, 1.959929], [5.863291, 3.907287, 1.959929], [5.863291, 5.864653, 0.005775], [3.905357, 3.906719, 3.909991], [3.908119, 5.864653, 5.867925], [5.863291, 3.909481, 5.867925], [5.863291, 5.864653, 3.912753], [3.905357, 3.906719, 7.825859], [3.905925, 5.864653, 9.775921], [5.863291, 3.907287, 9.775921], [5.863291, 5.864653, 7.823097], [3.912318, 7.815627, 0.005775], [3.900982, 9.779276, 1.953302], [5.863291, 7.822019, 1.959929], [5.863291, 9.773838, 0.005775], [3.905357, 7.822587, 3.909991], [3.905925, 9.772649, 5.867925], [5.863291, 7.819825, 5.867925], [5.863291, 9.772649, 3.910559], [3.905357, 7.822587, 7.825859], [3.900982, 9.779276, 9.782548], [5.863291, 7.822019, 9.775921], [5.863291, 9.772649, 7.825291], [7.822147, 0.002503, 0.005775], [7.8256, 1.95003, 1.953302], [9.791992, 0.002503, 1.939224], [9.791992, 1.935952, 0.005775], [7.814265, 0.002503, 3.916952], [7.820657, 1.956657, 5.867925], [9.772476, 0.002503, 5.867925], [9.777914, 1.95003, 3.905616], [7.814265, 0.002503, 7.818899], [7.8256, 1.95003, 9.782548], [9.791992, 0.002503, 9.796626], [9.777914, 1.95003, 7.830234], [7.814265, 3.91368, 0.005775], [7.820657, 5.864653, 1.959929], [9.777914, 3.902344, 1.953302], [9.772476, 5.864653, 0.005775], [7.821225, 3.906719, 3.909991], [7.818463, 5.864653, 5.867925], [9.771287, 3.907287, 5.867925], [9.771287, 5.864653, 3.910559], [7.821225, 3.906719, 7.825859], [7.820657, 5.864653, 9.775921], [9.777914, 3.902344, 9.782548], [9.771287, 5.864653, 7.825291], [7.814265, 7.815627, 0.005775], [7.8256, 9.779276, 1.953302], [9.777914, 7.826962, 1.953302], [9.791992, 9.793354, 0.005775], [7.821225, 7.822587, 3.909991], [7.820657, 9.772649, 5.867925], [9.771287, 7.822019, 5.867925], [9.777914, 9.779276, 3.905616], [7.821225, 7.822587, 7.825859], [7.8256, 9.779276, 9.782548], [9.777914, 7.826962, 9.782548], [9.777914, 9.779276, 7.830234]]}}, {"cell": "clean Σ5(210) tilt boundary", "k_mesh": [4, 4, 2], "energy_eV": -614736.0621304845, "stress_GPa": [[2.4553, -0.009, 0.0613], [-0.009, 2.2455, 0.0176], [0.0613, 0.0176, -0.5007]], "total_site_moment_bohr_magnetons": 0.0, "start_made_by": "relaxation in the learned potential PET-OMat", "start_angstrom": {"symbols": ["Pd", "Pd", "Pd", "Pd", "Pd", "Pd", "Pd", "Pd", "Pd", "Pd", "Pd", "Pd", "Pd", "Pd", "Pd", "Pd", "Pd", "Pd", "Pd", "Pd", "Pd", "Pd", "Pd", "Pd", "Pd", "Pd", "Pd", "Pd", "Pd", "Pd", "Pd", "Pd", "Pd", "Pd", "Pd", "Pd", "Pd", "Pd", "Pd", "Pd", "Pd", "Pd", "Pd", "Pd", "Pd", "Pd", "Pd", "Pd", "Pd", "Pd", "Pd", "Pd", "Pd", "Pd", "Pd", "Pd", "Pd", "Pd", "Pd", "Pd", "Pd", "Pd", "Pd", "Pd", "Pd", "Pd", "Pd", "Pd", "Pd", "Pd", "Pd", "Pd", "Pd", "Pd", "Pd", "Pd", "Pd", "Pd", "Pd", "Pd", "Pd", "Pd", "Pd", "Pd", "Pd", "Pd", "Pd", "Pd"], "cell": [[7.8162, 0.0, 0.0], [0.0, 8.738777, 0.0], [-1.921483, 1.092347, 19.982565]], "positions": [[0.003328, 1.117722, 15.437052], [1.962753, 2.862383, 16.657819], [0.008077, 4.580934, 17.268816], [0.009167, 1.916829, 18.228467], [1.964155, 3.718393, 19.146506], [5.872721, 1.090583, 19.993841], [1.932519, 1.739813, 0.858611], [3.887507, 3.541377, 1.77665], [3.888597, 0.877273, 2.736301], [1.933921, 2.595823, 3.347298], [1.939297, 8.709873, 4.568064], [1.952086, 2.765202, 14.203869], [3.906492, 4.481781, 13.620165], [-0.002989, 1.815455, 12.638717], [1.949822, 3.610019, 11.7161], [1.949211, 0.979267, 10.899016], [-0.005713, 2.729103, 10.002558], [1.947464, 4.47894, 9.1061], [1.946852, 1.848188, 8.289016], [3.899663, 3.642751, 7.3664], [-0.009818, 0.976425, 6.384951], [1.944588, 2.693004, 5.801248], [1.957378, 5.48711, 15.437052], [3.916803, 7.231772, 16.657819], [1.962127, 8.950322, 17.268816], [1.963217, 6.286218, 18.228467], [3.918205, 8.087782, 19.146506], [0.010571, 5.459971, 19.993841], [3.886569, 6.109202, 0.858611], [5.841557, 7.910766, 1.77665], [5.842647, 5.246661, 2.736301], [3.887971, 6.965212, 3.347298], [3.893347, 4.340485, 4.568064], [3.906136, 7.134591, 14.203869], [5.860542, 8.85117, 13.620165], [1.951061, 6.184844, 12.638717], [3.903872, 7.979407, 11.7161], [3.903261, 5.348656, 10.899016], [1.948337, 7.098492, 10.002558], [3.901514, 8.848328, 9.1061], [3.900902, 6.217576, 8.289016], [5.853713, 8.01214, 7.3664], [1.944232, 5.345814, 6.384951], [3.898638, 7.062393, 5.801248], [3.911428, 1.117722, 15.437052], [5.870853, 2.862383, 16.657819], [3.916177, 4.580934, 17.268816], [3.917267, 1.916829, 18.228467], [5.872255, 3.718393, 19.146506], [1.964621, 1.090583, 19.993841], [5.840619, 1.739813, 0.858611], [-0.020593, 3.541377, 1.77665], [-0.019503, 0.877273, 2.736301], [5.842021, 2.595823, 3.347298], [5.847397, 8.709873, 4.568064], [5.860186, 2.765202, 14.203869], [-0.001608, 4.481781, 13.620165], [3.905111, 1.815455, 12.638717], [5.857922, 3.610019, 11.7161], [5.857311, 0.979267, 10.899016], [3.902387, 2.729103, 10.002558], [5.855564, 4.47894, 9.1061], [5.854952, 1.848188, 8.289016], [-0.008437, 3.642751, 7.3664], [3.898282, 0.976425, 6.384951], [5.852688, 2.693004, 5.801248], [5.865478, 5.48711, 15.437052], [0.008703, 7.231772, 16.657819], [5.870227, 8.950322, 17.268816], [5.871317, 6.286218, 18.228467], [0.010105, 8.087782, 19.146506], [3.918671, 5.459971, 19.993841], [-0.021531, 6.109202, 0.858611], [1.933457, 7.910766, 1.77665], [1.934547, 5.246661, 2.736301], [-0.020129, 6.965212, 3.347298], [-0.014753, 4.340485, 4.568064], [-0.001964, 7.134591, 14.203869], [1.952442, 8.85117, 13.620165], [5.859161, 6.184844, 12.638717], [-0.004228, 7.979407, 11.7161], [-0.004839, 5.348656, 10.899016], [5.856437, 7.098492, 10.002558], [-0.006586, 8.848328, 9.1061], [-0.007198, 6.217576, 8.289016], [1.945613, 8.01214, 7.3664], [5.852332, 5.345814, 6.384951], [-0.009462, 7.062393, 5.801248]]}, "relaxed_by_dft_angstrom": {"symbols": ["Pd", "Pd", "Pd", "Pd", "Pd", "Pd", "Pd", "Pd", "Pd", "Pd", "Pd", "Pd", "Pd", "Pd", "Pd", "Pd", "Pd", "Pd", "Pd", "Pd", "Pd", "Pd", "Pd", "Pd", "Pd", "Pd", "Pd", "Pd", "Pd", "Pd", "Pd", "Pd", "Pd", "Pd", "Pd", "Pd", "Pd", "Pd", "Pd", "Pd", "Pd", "Pd", "Pd", "Pd", "Pd", "Pd", "Pd", "Pd", "Pd", "Pd", "Pd", "Pd", "Pd", "Pd", "Pd", "Pd", "Pd", "Pd", "Pd", "Pd", "Pd", "Pd", "Pd", "Pd", "Pd", "Pd", "Pd", "Pd", "Pd", "Pd", "Pd", "Pd", "Pd", "Pd", "Pd", "Pd", "Pd", "Pd", "Pd", "Pd", "Pd", "Pd", "Pd", "Pd", "Pd", "Pd", "Pd", "Pd"], "cell": [[7.8162, 0.0, 0.0], [0.0, 8.738777, 0.0], [-1.921483, 1.092347, 19.982565]], "positions": [[0.003328, 1.117722, 15.437052], [1.962753, 2.862383, 16.657819], [0.008077, 4.580934, 17.268816], [0.009167, 1.916829, 18.228467], [1.964155, 3.718393, 19.146506], [5.872721, 1.090583, 19.993841], [1.932519, 1.739813, 0.858611], [3.887507, 3.541377, 1.77665], [3.888597, 0.877273, 2.736301], [1.933921, 2.595823, 3.347298], [1.939297, 8.709873, 4.568064], [1.952086, 2.765202, 14.203869], [3.906492, 4.481781, 13.620165], [-0.002989, 1.815455, 12.638717], [1.949822, 3.610019, 11.7161], [1.949211, 0.979267, 10.899016], [-0.005713, 2.729103, 10.002558], [1.947464, 4.47894, 9.1061], [1.946852, 1.848188, 8.289016], [3.899663, 3.642751, 7.3664], [-0.009818, 0.976425, 6.384951], [1.944588, 2.693004, 5.801248], [1.957378, 5.48711, 15.437052], [3.916803, 7.231772, 16.657819], [1.962127, 8.950322, 17.268816], [1.963217, 6.286218, 18.228467], [3.918205, 8.087782, 19.146506], [0.010571, 5.459971, 19.993841], [3.886569, 6.109202, 0.858611], [5.841557, 7.910766, 1.77665], [5.842647, 5.246661, 2.736301], [3.887971, 6.965212, 3.347298], [3.893347, 4.340485, 4.568064], [3.906136, 7.134591, 14.203869], [5.860542, 8.85117, 13.620165], [1.951061, 6.184844, 12.638717], [3.903872, 7.979407, 11.7161], [3.903261, 5.348656, 10.899016], [1.948337, 7.098492, 10.002558], [3.901514, 8.848328, 9.1061], [3.900902, 6.217576, 8.289016], [5.853713, 8.01214, 7.3664], [1.944232, 5.345814, 6.384951], [3.898638, 7.062393, 5.801248], [3.911428, 1.117722, 15.437052], [5.870853, 2.862383, 16.657819], [3.916177, 4.580934, 17.268816], [3.917267, 1.916829, 18.228467], [5.872255, 3.718393, 19.146506], [1.964621, 1.090583, 19.993841], [5.840619, 1.739813, 0.858611], [-0.020593, 3.541377, 1.77665], [-0.019503, 0.877273, 2.736301], [5.842021, 2.595823, 3.347298], [5.847397, 8.709873, 4.568064], [5.860186, 2.765202, 14.203869], [-0.001608, 4.481781, 13.620165], [3.905111, 1.815455, 12.638717], [5.857922, 3.610019, 11.7161], [5.857311, 0.979267, 10.899016], [3.902387, 2.729103, 10.002558], [5.855564, 4.47894, 9.1061], [5.854952, 1.848188, 8.289016], [-0.008437, 3.642751, 7.3664], [3.898282, 0.976425, 6.384951], [5.852688, 2.693004, 5.801248], [5.865478, 5.48711, 15.437052], [0.008703, 7.231772, 16.657819], [5.870227, 8.950322, 17.268816], [5.871317, 6.286218, 18.228467], [0.010105, 8.087782, 19.146506], [3.918671, 5.459971, 19.993841], [-0.021531, 6.109202, 0.858611], [1.933457, 7.910766, 1.77665], [1.934547, 5.246661, 2.736301], [-0.020129, 6.965212, 3.347298], [-0.014753, 4.340485, 4.568064], [-0.001964, 7.134591, 14.203869], [1.952442, 8.85117, 13.620165], [5.859161, 6.184844, 12.638717], [-0.004228, 7.979407, 11.7161], [-0.004839, 5.348656, 10.899016], [5.856437, 7.098492, 10.002558], [-0.006586, 8.848328, 9.1061], [-0.007198, 6.217576, 8.289016], [1.945613, 8.01214, 7.3664], [5.852332, 5.345814, 6.384951], [-0.009462, 7.062393, 5.801248]]}}, {"cell": "Σ5(210) tilt boundary with one Li", "site": "in place of one Pd, 0.1 Å from site 2, 10 neighbours at 2.34–2.96 Å and the next at 3.72", "energy_from_the_grain_eV": -0.168, "k_mesh": [4, 4, 2], "energy_eV": -607956.7348049938, "stress_GPa": [[2.8572, -0.0076, 0.0586], [-0.0076, 2.6612, -0.0505], [0.0586, -0.0505, 0.4415]], "total_site_moment_bohr_magnetons": 0.0, "start_made_by": "relaxation in the learned potential PET-OMat", "start_angstrom": {"symbols": ["Pd", "Pd", "Pd", "Pd", "Pd", "Pd", "Pd", "Pd", "Pd", "Pd", "Pd", "Pd", "Pd", "Pd", "Pd", "Pd", "Pd", "Pd", "Pd", "Pd", "Pd", "Pd", "Pd", "Pd", "Pd", "Pd", "Pd", "Pd", "Pd", "Pd", "Pd", "Pd", "Pd", "Pd", "Pd", "Pd", "Pd", "Pd", "Pd", "Pd", "Pd", "Pd", "Pd", "Pd", "Pd", "Pd", "Pd", "Pd", "Pd", "Pd", "Pd", "Pd", "Pd", "Pd", "Pd", "Pd", "Pd", "Pd", "Pd", "Pd", "Pd", "Pd", "Pd", "Pd", "Pd", "Pd", "Pd", "Li", "Pd", "Pd", "Pd", "Pd", "Pd", "Pd", "Pd", "Pd", "Pd", "Pd", "Pd", "Pd", "Pd", "Pd", "Pd", "Pd", "Pd", "Pd", "Pd", "Pd"], "cell": [[7.8162, 0.0, 0.0], [0.0, 8.738777, 0.0], [-1.921483, 1.092347, 19.982565]], "positions": [[0.002501, 1.087181, 15.459365], [1.958454, 2.942009, 16.662076], [0.00608, 4.694485, 17.235232], [0.007886, 2.007351, 18.222456], [1.954117, 3.831272, 19.141599], [5.880925, 1.179963, 19.973592], [1.93192, 1.833786, 0.856474], [3.881263, 3.631415, 1.777462], [3.888602, 0.955806, 2.732187], [1.933503, 2.671708, 3.352867], [1.938877, 8.716365, 4.567221], [1.950028, 2.688346, 14.214502], [3.906607, 4.405215, 13.622098], [-0.002544, 1.750732, 12.658412], [1.947417, 3.549865, 11.731654], [1.945544, 0.908691, 10.928327], [-0.004532, 2.662055, 10.01832], [1.949451, 4.413754, 9.118178], [1.947501, 1.779944, 8.30649], [3.900952, 3.574975, 7.375938], [-0.009063, 0.906756, 6.411539], [1.944539, 2.624324, 5.810327], [1.964214, 5.486916, 15.449019], [3.915234, 7.315283, 16.635189], [1.941239, 9.024935, 17.259454], [1.926183, 6.396504, 18.172978], [3.917314, 8.174785, 19.113768], [0.00994, 5.55846, 19.970159], [3.874671, 6.196335, 0.82422], [5.840531, 7.992164, 1.749046], [5.841834, 5.327465, 2.726117], [3.890177, 7.04061, 3.330282], [3.893943, 4.349939, 4.57396], [3.906247, 7.048419, 14.198839], [5.866898, 8.770056, 13.671648], [1.928143, 6.124069, 12.665014], [3.905097, 7.911613, 11.732635], [3.904302, 5.289046, 10.916201], [1.943317, 7.031772, 10.02126], [3.902831, 8.780105, 9.127459], [3.901626, 6.156322, 8.296511], [5.855075, 7.944053, 7.373176], [1.945034, 5.280247, 6.400459], [3.899241, 6.998264, 5.79378], [3.910656, 1.129616, 15.462601], [5.872802, 2.940781, 16.66152], [3.915371, 4.681516, 17.291746], [3.91605, 2.029764, 18.240036], [5.880965, 3.831274, 19.141045], [1.955635, 1.180079, 19.973554], [5.840539, 1.834268, 0.854224], [-0.015669, 3.631306, 1.777469], [-0.020901, 0.956076, 2.731764], [5.841321, 2.67555, 3.347871], [5.847394, 8.71889, 4.565999], [5.862141, 2.689226, 14.214151], [-0.001253, 4.427383, 13.672206], [3.905961, 1.741001, 12.654773], [5.862297, 3.550082, 11.731484], [5.863187, 0.908922, 10.928157], [3.903551, 2.661855, 10.02134], [5.855657, 4.414083, 9.118448], [5.856181, 1.780263, 8.305909], [-0.008379, 3.574971, 7.375463], [3.898492, 0.907334, 6.408121], [5.853743, 2.622839, 5.807412], [5.856299, 5.487702, 15.44905], [0.006955, 7.313106, 16.692245], [5.887956, 9.024226, 17.260069], [5.905322, 6.396668, 18.173843], [0.008959, 8.16765, 19.073215], [3.917994, 5.555591, 19.993844], [-0.010783, 6.196189, 0.824173], [1.933105, 7.995062, 1.761707], [1.933777, 5.327968, 2.736596], [-0.023746, 7.040858, 3.32866], [-0.016041, 4.350271, 4.573824], [-0.000513, 7.063822, 14.343129], [1.947404, 8.770222, 13.670266], [5.88334, 6.124134, 12.665471], [-0.003166, 7.910633, 11.767274], [-0.003847, 5.282058, 10.911607], [5.863693, 7.031793, 10.021538], [-0.005757, 8.777875, 9.133181], [-0.006324, 6.154383, 8.291507], [1.945542, 7.944114, 7.373316], [5.852384, 5.279809, 6.400923], [-0.009127, 6.998256, 5.791247]]}, "relaxed_by_dft_angstrom": {"symbols": ["Pd", "Pd", "Pd", "Pd", "Pd", "Pd", "Pd", "Pd", "Pd", "Pd", "Pd", "Pd", "Pd", "Pd", "Pd", "Pd", "Pd", "Pd", "Pd", "Pd", "Pd", "Pd", "Pd", "Pd", "Pd", "Pd", "Pd", "Pd", "Pd", "Pd", "Pd", "Pd", "Pd", "Pd", "Pd", "Pd", "Pd", "Pd", "Pd", "Pd", "Pd", "Pd", "Pd", "Pd", "Pd", "Pd", "Pd", "Pd", "Pd", "Pd", "Pd", "Pd", "Pd", "Pd", "Pd", "Pd", "Pd", "Pd", "Pd", "Pd", "Pd", "Pd", "Pd", "Pd", "Pd", "Pd", "Pd", "Li", "Pd", "Pd", "Pd", "Pd", "Pd", "Pd", "Pd", "Pd", "Pd", "Pd", "Pd", "Pd", "Pd", "Pd", "Pd", "Pd", "Pd", "Pd", "Pd", "Pd"], "cell": [[7.8162, 0.0, 0.0], [0.0, 8.738777, 0.0], [-1.921483, 1.092347, 19.982565]], "positions": [[0.002021, 1.086995, 15.461061], [1.958101, 2.942219, 16.665154], [0.006651, 4.702459, 17.224815], [0.008276, 2.015081, 18.22278], [1.951929, 3.837289, 19.141139], [5.882053, 1.18058, 19.968468], [1.93192, 1.834433, 0.858142], [3.879051, 3.633182, 1.779603], [3.887868, 0.95407, 2.737593], [1.933206, 2.670446, 3.353237], [1.939427, 8.711706, 4.564631], [1.954743, 2.685569, 14.211859], [3.905874, 4.404634, 13.615191], [-0.003018, 1.740613, 12.663488], [1.942802, 3.542351, 11.726589], [1.943009, 0.899556, 10.931977], [-0.005229, 2.662309, 10.0192], [1.947058, 4.42293, 9.114389], [1.946828, 1.786317, 8.309577], [3.901902, 3.581331, 7.37859], [-0.008485, 0.909448, 6.399195], [1.947111, 2.62531, 5.815855], [1.969097, 5.486658, 15.45361], [3.915712, 7.308799, 16.63437], [1.936654, 9.021631, 17.249178], [1.924815, 6.400543, 18.174541], [3.916684, 8.173969, 19.10872], [0.009583, 5.558479, 19.970136], [3.8711, 6.198514, 0.822511], [5.840382, 7.993541, 1.74154], [5.84234, 5.327674, 2.734844], [3.890795, 7.04, 3.327593], [3.894804, 4.346552, 4.576055], [3.90597, 7.041692, 14.19272], [5.865788, 8.76744, 13.68463], [1.922987, 6.119424, 12.666311], [3.904186, 7.902158, 11.727606], [3.903313, 5.280109, 10.915298], [1.941042, 7.032889, 10.020212], [3.902672, 8.78848, 9.12436], [3.901481, 6.164645, 8.299276], [5.856262, 7.950564, 7.372699], [1.945881, 5.283237, 6.390968], [3.901537, 6.999611, 5.797123], [3.910422, 1.115645, 15.460713], [5.874081, 2.941792, 16.665127], [3.915156, 4.682491, 17.30241], [3.91629, 2.030383, 18.238106], [5.882605, 3.837295, 19.140962], [1.953239, 1.180716, 19.968232], [5.839645, 1.83548, 0.853818], [-0.013222, 3.633261, 1.779194], [-0.019789, 0.954484, 2.736505], [5.841708, 2.671679, 3.344787], [5.848158, 8.718734, 4.562569], [5.85653, 2.686103, 14.211776], [-0.001999, 4.423196, 13.687405], [3.905114, 1.734615, 12.648947], [5.865212, 3.542566, 11.726793], [5.864435, 0.899515, 10.932083], [3.903061, 2.662634, 10.019716], [5.85761, 4.423283, 9.115404], [5.857107, 1.787017, 8.308333], [-0.007972, 3.580336, 7.376118], [3.899776, 0.909436, 6.396828], [5.854088, 2.625819, 5.810745], [5.851174, 5.486246, 15.453362], [0.008479, 7.315277, 16.693903], [5.892646, 9.021631, 17.25034], [5.907435, 6.40078, 18.17406], [0.008944, 8.169143, 19.06203], [3.917719, 5.556472, 20.002707], [-0.008064, 6.19849, 0.821662], [1.933208, 7.993948, 1.75629], [1.933843, 5.32867, 2.749152], [-0.024135, 7.04123, 3.325473], [-0.01489, 4.346131, 4.575381], [-0.001193, 7.063862, 14.363066], [1.947136, 8.767354, 13.684], [5.88747, 6.119453, 12.666277], [-0.003987, 7.902157, 11.77401], [-0.004216, 5.276906, 10.914292], [5.864973, 7.032645, 10.020484], [-0.005878, 8.785725, 9.130551], [-0.005854, 6.162357, 8.291614], [1.945602, 7.95056, 7.371938], [5.853235, 5.282972, 6.392187], [-0.008797, 6.9989, 5.793288]]}}, {"cell": "Σ5(210) tilt boundary with one Li", "site": "interstitial, 9 neighbours at 2.32–2.76 Å and the next at 3.15", "energy_from_the_grain_eV": -0.118, "k_mesh": [4, 4, 2], "energy_eV": -614942.4159541952, "stress_GPa": [[1.5366, -0.0081, 0.0636], [-0.0081, 1.4176, -0.0066], [0.0636, -0.0066, -1.4115]], "total_site_moment_bohr_magnetons": 0.0, "start_made_by": "relaxation in the learned potential PET-OMat", "start_angstrom": {"symbols": ["Pd", "Pd", "Pd", "Pd", "Pd", "Pd", "Pd", "Pd", "Pd", "Pd", "Pd", "Pd", "Pd", "Pd", "Pd", "Pd", "Pd", "Pd", "Pd", "Pd", "Pd", "Pd", "Pd", "Pd", "Pd", "Pd", "Pd", "Pd", "Pd", "Pd", "Pd", "Pd", "Pd", "Pd", "Pd", "Pd", "Pd", "Pd", "Pd", "Pd", "Pd", "Pd", "Pd", "Pd", "Pd", "Pd", "Pd", "Pd", "Pd", "Pd", "Pd", "Pd", "Pd", "Pd", "Pd", "Pd", "Pd", "Pd", "Pd", "Pd", "Pd", "Pd", "Pd", "Pd", "Pd", "Pd", "Pd", "Pd", "Pd", "Pd", "Pd", "Pd", "Pd", "Pd", "Pd", "Pd", "Pd", "Pd", "Pd", "Pd", "Pd", "Pd", "Pd", "Pd", "Pd", "Pd", "Pd", "Pd", "Li"], "cell": [[7.8162, 0.0, 0.0], [0.0, 8.738777, 0.0], [-1.921483, 1.092347, 19.982565]], "positions": [[0.010699, 1.091702, 15.440063], [1.880798, 2.841414, 16.695614], [0.014141, 4.604978, 17.311787], [0.01435, 1.87727, 18.297686], [1.954297, 3.711513, 19.193915], [5.866829, 1.078857, 20.010227], [1.939468, 1.7321, 0.892742], [3.889516, 3.545619, 1.815723], [3.897145, 0.879012, 2.744067], [1.940614, 2.59282, 3.371226], [1.945924, 8.732151, 4.57145], [1.901582, 2.768834, 14.191529], [3.913991, 4.524338, 13.398454], [0.006035, 1.808338, 12.59806], [1.942485, 3.624089, 11.686593], [1.968806, 0.991946, 10.893738], [0.002736, 2.747388, 9.986718], [1.952601, 4.507907, 9.083632], [1.959313, 1.875827, 8.294552], [3.909791, 3.677413, 7.36909], [-0.001901, 1.01725, 6.382904], [1.953205, 2.730777, 5.818251], [1.990399, 5.429735, 15.441669], [3.922663, 7.171258, 16.671701], [1.971053, 8.933049, 17.283097], [1.952321, 6.294297, 18.269004], [3.925106, 8.080868, 19.154202], [0.01725, 5.45926, 20.043143], [3.892058, 6.11135, 0.887275], [5.848463, 7.907065, 1.790309], [5.849827, 5.254284, 2.788762], [3.892213, 6.974086, 3.358083], [3.897592, 4.353905, 4.584636], [3.914339, 7.100712, 14.203417], [5.870885, 8.854278, 13.608858], [1.942316, 6.216676, 12.609993], [3.91261, 7.995328, 11.719263], [3.911801, 5.388471, 10.821391], [1.954893, 7.12927, 9.983425], [3.910884, 8.873657, 9.102164], [3.90986, 6.254314, 8.262251], [5.862684, 8.05219, 7.360189], [1.952537, 5.388277, 6.371728], [3.906291, 7.110064, 5.800206], [3.918672, 0.957292, 15.430554], [5.962366, 2.842816, 16.694399], [3.922617, 4.603924, 17.489597], [3.923338, 1.91634, 18.207808], [5.895267, 3.711649, 19.1935], [1.984073, 1.078782, 20.010433], [5.847439, 1.736821, 0.869339], [-0.009289, 3.545108, 1.815676], [-0.014635, 0.879285, 2.743864], [5.848493, 2.59304, 3.359218], [5.855499, 8.731475, 4.571419], [5.927658, 2.767218, 14.190442], [0.00645, 4.514873, 13.58775], [3.913502, 1.834063, 12.662461], [5.882878, 3.624159, 11.686822], [5.855709, 0.992576, 10.893198], [3.91191, 2.752111, 10.005054], [5.867928, 4.508573, 9.083652], [5.860104, 1.876558, 8.290747], [-0.001773, 3.67755, 7.364022], [3.906823, 1.017149, 6.382562], [5.859715, 2.729511, 5.808829], [5.846191, 5.427648, 15.441655], [0.014927, 7.22348, 16.66308], [5.873503, 8.933343, 17.282137], [5.894706, 6.294705, 18.269], [0.016485, 8.070417, 19.166989], [3.926215, 5.475207, 20.086422], [-0.013083, 6.111712, 0.888769], [1.939682, 7.908672, 1.788485], [1.94118, 5.252749, 2.772476], [-0.011173, 6.974832, 3.360873], [-0.004037, 4.353586, 4.583902], [0.005402, 7.137545, 14.212064], [1.958512, 8.854696, 13.610006], [5.884318, 6.216342, 12.610011], [0.004525, 7.99126, 11.709016], [0.00383, 5.372407, 10.866415], [5.867516, 7.129472, 9.983856], [0.001805, 8.876657, 9.100794], [0.001107, 6.251939, 8.274045], [1.953439, 8.053172, 7.360427], [5.860337, 5.387272, 6.366726], [-0.001507, 7.106909, 5.804195], [3.917936, 3.450912, 15.465322]]}, "relaxed_by_dft_angstrom": {"symbols": ["Pd", "Pd", "Pd", "Pd", "Pd", "Pd", "Pd", "Pd", "Pd", "Pd", "Pd", "Pd", "Pd", "Pd", "Pd", "Pd", "Pd", "Pd", "Pd", "Pd", "Pd", "Pd", "Pd", "Pd", "Pd", "Pd", "Pd", "Pd", "Pd", "Pd", "Pd", "Pd", "Pd", "Pd", "Pd", "Pd", "Pd", "Pd", "Pd", "Pd", "Pd", "Pd", "Pd", "Pd", "Pd", "Pd", "Pd", "Pd", "Pd", "Pd", "Pd", "Pd", "Pd", "Pd", "Pd", "Pd", "Pd", "Pd", "Pd", "Pd", "Pd", "Pd", "Pd", "Pd", "Pd", "Pd", "Pd", "Pd", "Pd", "Pd", "Pd", "Pd", "Pd", "Pd", "Pd", "Pd", "Pd", "Pd", "Pd", "Pd", "Pd", "Pd", "Pd", "Pd", "Pd", "Pd", "Pd", "Pd", "Li"], "cell": [[7.8162, 0.0, 0.0], [0.0, 8.738777, 0.0], [-1.921483, 1.092347, 19.982565]], "positions": [[0.010116, 1.09001, 15.442823], [1.888516, 2.838045, 16.69463], [0.013943, 4.600661, 17.307279], [0.014632, 1.877466, 18.293082], [1.954624, 3.714229, 19.192494], [5.867575, 1.078465, 20.007636], [1.939052, 1.731376, 0.890022], [3.889736, 3.545622, 1.81629], [3.897825, 0.876952, 2.748186], [1.940426, 2.588928, 3.369317], [1.947309, 8.732569, 4.568805], [1.906398, 2.766839, 14.187049], [3.913401, 4.520973, 13.404858], [0.005443, 1.803437, 12.600624], [1.942641, 3.621342, 11.683611], [1.966881, 0.9853, 10.899998], [0.002174, 2.748358, 9.98902], [1.951735, 4.518109, 9.079741], [1.959292, 1.884719, 8.298814], [3.910148, 3.684936, 7.372056], [-0.000802, 1.019297, 6.374331], [1.955282, 2.733725, 5.821918], [1.988431, 5.431191, 15.442193], [3.922878, 7.170908, 16.671214], [1.970896, 8.927812, 17.280004], [1.953342, 6.292259, 18.269046], [3.924655, 8.078688, 19.151247], [0.017016, 5.460316, 20.044688], [3.891456, 6.11062, 0.887223], [5.848586, 7.908046, 1.786458], [5.850157, 5.253155, 2.79603], [3.893524, 6.972777, 3.356879], [3.898832, 4.352215, 4.584227], [3.913486, 7.102389, 14.198106], [5.87153, 8.850296, 13.621629], [1.942421, 6.211562, 12.609239], [3.912096, 7.988481, 11.717998], [3.911182, 5.381041, 10.823701], [1.95425, 7.129958, 9.984451], [3.910667, 8.884053, 9.103597], [3.90996, 6.264629, 8.265751], [5.862308, 8.059454, 7.362547], [1.952513, 5.390809, 6.360421], [3.907644, 7.110734, 5.804289], [3.917391, 0.963879, 15.432506], [5.955936, 2.838421, 16.693185], [3.923075, 4.600557, 17.482732], [3.923342, 1.915535, 18.209541], [5.894621, 3.714227, 19.192002], [1.982296, 1.078517, 20.007682], [5.847144, 1.736678, 0.867709], [-0.008971, 3.545379, 1.815863], [-0.014311, 0.876565, 2.747997], [5.849182, 2.590006, 3.358403], [5.856127, 8.731441, 4.569498], [5.922433, 2.766061, 14.185946], [0.005971, 4.511932, 13.597669], [3.913072, 1.828469, 12.662034], [5.88122, 3.621393, 11.683654], [5.856478, 0.98559, 10.899915], [3.911453, 2.752732, 10.006785], [5.868294, 4.518783, 9.079582], [5.860292, 1.885281, 8.2956], [-0.001296, 3.684532, 7.365944], [3.90714, 1.018012, 6.373721], [5.86031, 2.731488, 5.813755], [5.847249, 5.431532, 15.4427], [0.01533, 7.22053, 16.663912], [5.873455, 8.928004, 17.278724], [5.893843, 6.293009, 18.26926], [0.016201, 8.0704, 19.16356], [3.925596, 5.47394, 20.084653], [-0.013075, 6.110999, 0.888478], [1.940077, 7.907943, 1.787005], [1.941989, 5.251688, 2.781978], [-0.011834, 6.972774, 3.359184], [-0.003258, 4.351851, 4.582673], [0.00506, 7.135847, 14.207246], [1.956492, 8.850446, 13.621776], [5.883008, 6.211207, 12.609345], [0.003786, 7.984955, 11.70803], [0.003244, 5.366326, 10.86747], [5.867218, 7.130005, 9.984571], [0.001592, 8.88563, 9.099934], [0.001125, 6.262387, 8.275641], [1.954646, 8.060229, 7.362967], [5.861618, 5.389373, 6.355023], [-0.000251, 7.110242, 5.807723], [3.918541, 3.4522, 15.463709]]}}, {"cell": "Σ5(210) tilt boundary with one Li", "site": "in place of one Pd, 0.2 Å from site 3, 11 neighbours at 2.62–2.95 Å and the next at 3.52", "energy_from_the_grain_eV": -0.006, "k_mesh": [4, 4, 2], "energy_eV": -607956.5883820481, "stress_GPa": [[2.4595, -0.0072, 0.0603], [-0.0072, 2.3224, -0.0683], [0.0603, -0.0683, -0.0726]], "total_site_moment_bohr_magnetons": 0.0, "start_made_by": "relaxation in the learned potential PET-OMat", "start_angstrom": {"symbols": ["Pd", "Pd", "Pd", "Pd", "Pd", "Pd", "Pd", "Pd", "Pd", "Pd", "Pd", "Pd", "Li", "Pd", "Pd", "Pd", "Pd", "Pd", "Pd", "Pd", "Pd", "Pd", "Pd", "Pd", "Pd", "Pd", "Pd", "Pd", "Pd", "Pd", "Pd", "Pd", "Pd", "Pd", "Pd", "Pd", "Pd", "Pd", "Pd", "Pd", "Pd", "Pd", "Pd", "Pd", "Pd", "Pd", "Pd", "Pd", "Pd", "Pd", "Pd", "Pd", "Pd", "Pd", "Pd", "Pd", "Pd", "Pd", "Pd", "Pd", "Pd", "Pd", "Pd", "Pd", "Pd", "Pd", "Pd", "Pd", "Pd", "Pd", "Pd", "Pd", "Pd", "Pd", "Pd", "Pd", "Pd", "Pd", "Pd", "Pd", "Pd", "Pd", "Pd", "Pd", "Pd", "Pd", "Pd", "Pd"], "cell": [[7.8162, 0.0, 0.0], [0.0, 8.738777, 0.0], [-1.921483, 1.092347, 19.982565]], "positions": [[0.002069, 1.115895, 15.451144], [1.96582, 2.974163, 16.637203], [0.008057, 4.687992, 17.280497], [0.009853, 2.026899, 18.219155], [1.967307, 3.825592, 19.138254], [5.872566, 1.196198, 19.992777], [1.933384, 1.841331, 0.853293], [3.88818, 3.640034, 1.77329], [3.889179, 0.971299, 2.744058], [1.93465, 2.687337, 3.345386], [1.938493, 8.720727, 4.575332], [1.938086, 2.679331, 14.190354], [3.905457, 4.371857, 13.731102], [-0.004365, 1.721904, 12.637384], [1.951914, 3.535053, 11.728468], [1.957288, 0.901297, 10.915601], [-0.006077, 2.642483, 10.001704], [1.951255, 4.39844, 9.121787], [1.94999, 1.769514, 8.295166], [3.899753, 3.563508, 7.370149], [-0.009601, 0.898539, 6.407027], [1.943637, 2.61742, 5.802222], [1.923818, 5.519489, 15.444624], [3.916774, 7.352664, 16.618383], [1.968587, 9.062764, 17.277162], [1.970409, 6.398515, 18.218181], [3.919022, 8.193335, 19.131855], [0.01175, 5.565965, 19.990298], [3.890367, 6.210921, 0.85388], [5.843098, 8.008638, 1.774337], [5.842943, 5.340704, 2.744146], [3.888746, 7.056949, 3.346155], [3.892449, 4.350732, 4.573675], [3.90435, 6.955661, 14.189112], [5.826008, 8.753084, 13.656919], [1.950418, 6.085519, 12.646305], [3.903414, 7.88941, 11.737861], [3.903037, 5.256996, 10.935459], [1.954283, 7.014598, 10.018274], [3.901354, 8.767643, 9.12273], [3.901011, 6.140171, 8.294143], [5.852312, 7.931533, 7.375608], [1.943849, 5.268658, 6.406647], [3.898654, 6.984648, 5.801529], [3.909587, 1.196441, 15.444867], [5.869572, 2.973671, 16.637899], [3.916929, 4.700769, 17.253936], [3.917824, 2.035741, 18.224805], [5.871049, 3.825861, 19.138424], [1.967172, 1.196136, 19.993309], [5.841835, 1.841172, 0.857427], [-0.020146, 3.63994, 1.773722], [-0.01926, 0.971088, 2.744674], [5.842413, 2.687917, 3.347256], [5.847764, 8.72, 4.575879], [5.870063, 2.679495, 14.19117], [-0.003469, 4.396126, 13.647375], [3.904407, 1.757798, 12.648513], [5.854239, 3.535358, 11.728806], [5.848651, 0.901101, 10.915912], [3.902183, 2.652524, 10.014854], [5.851373, 4.398436, 9.121882], [5.851411, 1.769127, 8.295652], [-0.008668, 3.565305, 7.372724], [3.897807, 0.898356, 6.404008], [5.853698, 2.616458, 5.803247], [5.8963, 5.522168, 15.445386], [0.008604, 7.344895, 16.654116], [5.8636, 9.062622, 17.276271], [5.864718, 6.398947, 18.218716], [0.010882, 8.194927, 19.144843], [3.919744, 5.563799, 19.991184], [-0.023385, 6.210643, 0.854423], [1.933342, 8.009707, 1.775442], [1.935233, 5.341007, 2.741144], [-0.01948, 7.055371, 3.349041], [-0.014314, 4.351476, 4.574528], [-0.002383, 7.061858, 14.199609], [1.984904, 8.753743, 13.656413], [5.858194, 6.085769, 12.646979], [-0.004558, 7.909079, 11.720351], [-0.005349, 5.265557, 10.916894], [5.850229, 7.014932, 10.018499], [-0.006292, 8.766941, 9.119812], [-0.007617, 6.139113, 8.303043], [1.947064, 7.931356, 7.37543], [5.852356, 5.268407, 6.405311], [-0.009459, 6.986306, 5.807078]]}, "relaxed_by_dft_angstrom": {"symbols": ["Pd", "Pd", "Pd", "Pd", "Pd", "Pd", "Pd", "Pd", "Pd", "Pd", "Pd", "Pd", "Li", "Pd", "Pd", "Pd", "Pd", "Pd", "Pd", "Pd", "Pd", "Pd", "Pd", "Pd", "Pd", "Pd", "Pd", "Pd", "Pd", "Pd", "Pd", "Pd", "Pd", "Pd", "Pd", "Pd", "Pd", "Pd", "Pd", "Pd", "Pd", "Pd", "Pd", "Pd", "Pd", "Pd", "Pd", "Pd", "Pd", "Pd", "Pd", "Pd", "Pd", "Pd", "Pd", "Pd", "Pd", "Pd", "Pd", "Pd", "Pd", "Pd", "Pd", "Pd", "Pd", "Pd", "Pd", "Pd", "Pd", "Pd", "Pd", "Pd", "Pd", "Pd", "Pd", "Pd", "Pd", "Pd", "Pd", "Pd", "Pd", "Pd", "Pd", "Pd", "Pd", "Pd", "Pd", "Pd"], "cell": [[7.8162, 0.0, 0.0], [0.0, 8.738777, 0.0], [-1.921483, 1.092347, 19.982565]], "positions": [[0.002345, 1.113105, 15.450404], [1.961182, 2.972458, 16.637872], [0.007375, 4.690513, 17.273867], [0.008768, 2.027719, 18.222408], [1.964571, 3.827777, 19.137876], [5.869302, 1.199877, 19.995304], [1.932261, 1.845048, 0.855037], [3.889019, 3.644333, 1.772529], [3.888741, 0.975569, 2.754972], [1.934695, 2.691979, 3.343926], [1.93879, 8.714445, 4.576067], [1.94424, 2.676003, 14.187231], [3.906443, 4.366439, 13.75206], [-0.003254, 1.726266, 12.632983], [1.952362, 3.529478, 11.721777], [1.957188, 0.894443, 10.916362], [-0.005861, 2.643803, 9.996327], [1.95161, 4.405925, 9.115734], [1.950674, 1.773781, 8.295926], [3.899978, 3.566496, 7.368634], [-0.008891, 0.897296, 6.395096], [1.944973, 2.614071, 5.805734], [1.925208, 5.513854, 15.44475], [3.91665, 7.351763, 16.62477], [1.96918, 9.064172, 17.277404], [1.968286, 6.398935, 18.217596], [3.918055, 8.195086, 19.133394], [0.010566, 5.569087, 19.990842], [3.889439, 6.21368, 0.854261], [5.843067, 8.014512, 1.774777], [5.842531, 5.34518, 2.752588], [3.888579, 7.061345, 3.34418], [3.893434, 4.346099, 4.572391], [3.905392, 6.949841, 14.192153], [5.831115, 8.752122, 13.664735], [1.955291, 6.0804, 12.646018], [3.90315, 7.885681, 11.737401], [3.902888, 5.248012, 10.93896], [1.954691, 7.013809, 10.021622], [3.90149, 8.773612, 9.118584], [3.901157, 6.142294, 8.297348], [5.851732, 7.934457, 7.376575], [1.94543, 5.268919, 6.392696], [3.900024, 6.983028, 5.804825], [3.9101, 1.182535, 15.443415], [5.871628, 2.97278, 16.637296], [3.915129, 4.699374, 17.253656], [3.917182, 2.038103, 18.222207], [5.87161, 3.828092, 19.137501], [1.9682, 1.200154, 19.996073], [5.841306, 1.845972, 0.857464], [-0.021198, 3.64497, 1.77344], [-0.018676, 0.975506, 2.75553], [5.842338, 2.691402, 3.346197], [5.84933, 8.714947, 4.576561], [5.867097, 2.674749, 14.186771], [-0.002884, 4.391308, 13.640221], [3.904333, 1.75548, 12.643946], [5.854037, 3.529384, 11.721935], [5.848399, 0.894448, 10.916482], [3.902131, 2.652658, 10.012386], [5.851398, 4.405638, 9.115633], [5.85149, 1.773615, 8.296376], [-0.007682, 3.570528, 7.369457], [3.898715, 0.898109, 6.39301], [5.854666, 2.613932, 5.807278], [5.894421, 5.515171, 15.445994], [0.008285, 7.352806, 16.656336], [5.862086, 9.064367, 17.276616], [5.865678, 6.399444, 18.218334], [0.010065, 8.197382, 19.147767], [3.918822, 5.566283, 19.990925], [-0.023966, 6.213627, 0.855081], [1.932888, 8.0151, 1.77445], [1.935547, 5.345188, 2.749706], [-0.019608, 7.058881, 3.348229], [-0.013378, 4.349014, 4.574043], [-0.002609, 7.041422, 14.198948], [1.980146, 8.752556, 13.665352], [5.853419, 6.080167, 12.646118], [-0.004924, 7.906919, 11.719784], [-0.005428, 5.259468, 10.918667], [5.849528, 7.013869, 10.021613], [-0.006544, 8.772528, 9.114812], [-0.007098, 6.144985, 8.306474], [1.948654, 7.934338, 7.376518], [5.852488, 5.268523, 6.392293], [-0.008669, 6.984418, 5.812598]]}}, {"cell": "clean Σ9(221) tilt boundary", "k_mesh": [4, 4, 2], "energy_eV": -670623.1949823946, "stress_GPa": [[1.4037, -0.0, 0.0], [-0.0, 0.1951, 0.0384], [0.0, 0.0384, -0.5038]], "total_site_moment_bohr_magnetons": 0.0, "start_made_by": "relaxation in the learned potential PET-OMat", "start_angstrom": {"symbols": ["Pd", "Pd", "Pd", "Pd", "Pd", "Pd", "Pd", "Pd", "Pd", "Pd", "Pd", "Pd", "Pd", "Pd", "Pd", "Pd", "Pd", "Pd", "Pd", "Pd", "Pd", "Pd", "Pd", "Pd", "Pd", "Pd", "Pd", "Pd", "Pd", "Pd", "Pd", "Pd", "Pd", "Pd", "Pd", "Pd", "Pd", "Pd", "Pd", "Pd", "Pd", "Pd", "Pd", "Pd", "Pd", "Pd", "Pd", "Pd", "Pd", "Pd", "Pd", "Pd", "Pd", "Pd", "Pd", "Pd", "Pd", "Pd", "Pd", "Pd", "Pd", "Pd", "Pd", "Pd", "Pd", "Pd", "Pd", "Pd", "Pd", "Pd", "Pd", "Pd", "Pd", "Pd", "Pd", "Pd", "Pd", "Pd", "Pd", "Pd", "Pd", "Pd", "Pd", "Pd", "Pd", "Pd", "Pd", "Pd", "Pd", "Pd", "Pd", "Pd", "Pd", "Pd", "Pd", "Pd"], "cell": [[8.290332, -0.0, -0.0], [0.0, 8.290332, -0.0], [-0.0, -0.829033, 21.45435]], "positions": [[0.69527, 4.89909, 16.166344], [2.076992, 0.810396, 17.327598], [0.69527, 3.049759, 17.936848], [2.076992, 5.432188, 18.452861], [0.69527, -0.615009, 19.150473], [2.076992, 1.679706, 19.903802], [0.69527, 4.024888, 20.475578], [2.076992, 6.334565, 21.094363], [0.69527, 1.134048, 0.386601], [2.076992, 3.443725, 1.005386], [0.69527, 5.788907, 1.577162], [2.076992, 8.083622, 2.330491], [0.69527, 2.036425, 3.028103], [2.076992, 4.418855, 3.544117], [0.69527, 6.658217, 4.153366], [2.076992, 2.569524, 5.31462], [2.076992, 7.167087, 15.620691], [0.69527, 1.235042, 15.027738], [2.076992, 3.478372, 14.340976], [0.69527, 5.801239, 13.632337], [2.076992, -0.168265, 13.031997], [0.69527, 2.124905, 12.386437], [2.076992, 4.421318, 11.703993], [0.69527, 6.730437, 11.05559], [2.076992, 0.738176, 10.425375], [0.69527, 3.047296, 9.776971], [2.076992, 5.343708, 9.094527], [0.69527, 7.636878, 8.448967], [2.076992, 1.667375, 7.848627], [0.69527, 3.990242, 7.139988], [2.076992, 6.233572, 6.453226], [0.69527, 0.301526, 5.860273], [3.458714, 4.89909, 16.166344], [4.840436, 0.810396, 17.327598], [3.458714, 3.049759, 17.936848], [4.840436, 5.432188, 18.452861], [3.458714, -0.615009, 19.150473], [4.840436, 1.679706, 19.903802], [3.458714, 4.024888, 20.475578], [4.840436, 6.334565, 21.094363], [3.458714, 1.134048, 0.386601], [4.840436, 3.443725, 1.005386], [3.458714, 5.788907, 1.577162], [4.840436, 8.083622, 2.330491], [3.458714, 2.036425, 3.028103], [4.840436, 4.418855, 3.544117], [3.458714, 6.658217, 4.153366], [4.840436, 2.569524, 5.31462], [4.840436, 7.167087, 15.620691], [3.458714, 1.235042, 15.027738], [4.840436, 3.478372, 14.340976], [3.458714, 5.801239, 13.632337], [4.840436, -0.168265, 13.031997], [3.458714, 2.124905, 12.386437], [4.840436, 4.421318, 11.703993], [3.458714, 6.730437, 11.05559], [4.840436, 0.738176, 10.425375], [3.458714, 3.047296, 9.776971], [4.840436, 5.343708, 9.094527], [3.458714, 7.636878, 8.448967], [4.840436, 1.667375, 7.848627], [3.458714, 3.990242, 7.139988], [4.840436, 6.233572, 6.453226], [3.458714, 0.301526, 5.860273], [6.222158, 4.89909, 16.166344], [7.60388, 0.810396, 17.327598], [6.222158, 3.049759, 17.936848], [7.60388, 5.432188, 18.452861], [6.222158, -0.615009, 19.150473], [7.60388, 1.679706, 19.903802], [6.222158, 4.024888, 20.475578], [7.60388, 6.334565, 21.094363], [6.222158, 1.134048, 0.386601], [7.60388, 3.443725, 1.005386], [6.222158, 5.788907, 1.577162], [7.60388, 8.083622, 2.330491], [6.222158, 2.036425, 3.028103], [7.60388, 4.418855, 3.544117], [6.222158, 6.658217, 4.153366], [7.60388, 2.569524, 5.31462], [7.60388, 7.167087, 15.620691], [6.222158, 1.235042, 15.027738], [7.60388, 3.478372, 14.340976], [6.222158, 5.801239, 13.632337], [7.60388, -0.168265, 13.031997], [6.222158, 2.124905, 12.386437], [7.60388, 4.421318, 11.703993], [6.222158, 6.730437, 11.05559], [7.60388, 0.738176, 10.425375], [6.222158, 3.047296, 9.776971], [7.60388, 5.343708, 9.094527], [6.222158, 7.636878, 8.448967], [7.60388, 1.667375, 7.848627], [6.222158, 3.990242, 7.139988], [7.60388, 6.233572, 6.453226], [6.222158, 0.301526, 5.860273]]}, "relaxed_by_dft_angstrom": {"symbols": ["Pd", "Pd", "Pd", "Pd", "Pd", "Pd", "Pd", "Pd", "Pd", "Pd", "Pd", "Pd", "Pd", "Pd", "Pd", "Pd", "Pd", "Pd", "Pd", "Pd", "Pd", "Pd", "Pd", "Pd", "Pd", "Pd", "Pd", "Pd", "Pd", "Pd", "Pd", "Pd", "Pd", "Pd", "Pd", "Pd", "Pd", "Pd", "Pd", "Pd", "Pd", "Pd", "Pd", "Pd", "Pd", "Pd", "Pd", "Pd", "Pd", "Pd", "Pd", "Pd", "Pd", "Pd", "Pd", "Pd", "Pd", "Pd", "Pd", "Pd", "Pd", "Pd", "Pd", "Pd", "Pd", "Pd", "Pd", "Pd", "Pd", "Pd", "Pd", "Pd", "Pd", "Pd", "Pd", "Pd", "Pd", "Pd", "Pd", "Pd", "Pd", "Pd", "Pd", "Pd", "Pd", "Pd", "Pd", "Pd", "Pd", "Pd", "Pd", "Pd", "Pd", "Pd", "Pd", "Pd"], "cell": [[8.290332, 0.0, 0.0], [0.0, 8.290332, 0.0], [0.0, -0.829033, 21.45435]], "positions": [[0.69527, 4.89909, 16.166344], [2.076992, 0.810396, 17.327598], [0.69527, 3.049759, 17.936848], [2.076992, 5.432188, 18.452861], [0.69527, -0.615009, 19.150473], [2.076992, 1.679706, 19.903802], [0.69527, 4.024888, 20.475578], [2.076992, 6.334565, 21.094363], [0.69527, 1.134048, 0.386601], [2.076992, 3.443725, 1.005386], [0.69527, 5.788907, 1.577162], [2.076992, 8.083622, 2.330491], [0.69527, 2.036425, 3.028103], [2.076992, 4.418855, 3.544117], [0.69527, 6.658217, 4.153366], [2.076992, 2.569524, 5.31462], [2.076992, 7.167087, 15.620691], [0.69527, 1.235042, 15.027738], [2.076992, 3.478372, 14.340976], [0.69527, 5.801239, 13.632337], [2.076992, -0.168265, 13.031997], [0.69527, 2.124905, 12.386437], [2.076992, 4.421318, 11.703993], [0.69527, 6.730437, 11.05559], [2.076992, 0.738176, 10.425375], [0.69527, 3.047296, 9.776971], [2.076992, 5.343708, 9.094527], [0.69527, 7.636878, 8.448967], [2.076992, 1.667375, 7.848627], [0.69527, 3.990242, 7.139988], [2.076992, 6.233572, 6.453226], [0.69527, 0.301526, 5.860273], [3.458714, 4.89909, 16.166344], [4.840436, 0.810396, 17.327598], [3.458714, 3.049759, 17.936848], [4.840436, 5.432188, 18.452861], [3.458714, -0.615009, 19.150473], [4.840436, 1.679706, 19.903802], [3.458714, 4.024888, 20.475578], [4.840436, 6.334565, 21.094363], [3.458714, 1.134048, 0.386601], [4.840436, 3.443725, 1.005386], [3.458714, 5.788907, 1.577162], [4.840436, 8.083622, 2.330491], [3.458714, 2.036425, 3.028103], [4.840436, 4.418855, 3.544117], [3.458714, 6.658217, 4.153366], [4.840436, 2.569524, 5.31462], [4.840436, 7.167087, 15.620691], [3.458714, 1.235042, 15.027738], [4.840436, 3.478372, 14.340976], [3.458714, 5.801239, 13.632337], [4.840436, -0.168265, 13.031997], [3.458714, 2.124905, 12.386437], [4.840436, 4.421318, 11.703993], [3.458714, 6.730437, 11.05559], [4.840436, 0.738176, 10.425375], [3.458714, 3.047296, 9.776971], [4.840436, 5.343708, 9.094527], [3.458714, 7.636878, 8.448967], [4.840436, 1.667375, 7.848627], [3.458714, 3.990242, 7.139988], [4.840436, 6.233572, 6.453226], [3.458714, 0.301526, 5.860273], [6.222158, 4.89909, 16.166344], [7.60388, 0.810396, 17.327598], [6.222158, 3.049759, 17.936848], [7.60388, 5.432188, 18.452861], [6.222158, -0.615009, 19.150473], [7.60388, 1.679706, 19.903802], [6.222158, 4.024888, 20.475578], [7.60388, 6.334565, 21.094363], [6.222158, 1.134048, 0.386601], [7.60388, 3.443725, 1.005386], [6.222158, 5.788907, 1.577162], [7.60388, 8.083622, 2.330491], [6.222158, 2.036425, 3.028103], [7.60388, 4.418855, 3.544117], [6.222158, 6.658217, 4.153366], [7.60388, 2.569524, 5.31462], [7.60388, 7.167087, 15.620691], [6.222158, 1.235042, 15.027738], [7.60388, 3.478372, 14.340976], [6.222158, 5.801239, 13.632337], [7.60388, -0.168265, 13.031997], [6.222158, 2.124905, 12.386437], [7.60388, 4.421318, 11.703993], [6.222158, 6.730437, 11.05559], [7.60388, 0.738176, 10.425375], [6.222158, 3.047296, 9.776971], [7.60388, 5.343708, 9.094527], [6.222158, 7.636878, 8.448967], [7.60388, 1.667375, 7.848627], [6.222158, 3.990242, 7.139988], [7.60388, 6.233572, 6.453226], [6.222158, 0.301526, 5.860273]]}}, {"cell": "Σ9(221) tilt boundary with one Li", "site": "in place of one Pd, 0.0 Å from site 8, with like sites only 2.76 Å apart, 12 neighbours at 2.64–2.80 Å and the next at 3.85", "energy_from_the_grain_eV": -0.066, "k_mesh": [4, 4, 2], "energy_eV": -663843.7838608223, "stress_GPa": [[1.6288, -0.0, 0.0], [-0.0, 0.5322, 0.0565], [0.0, 0.0565, -0.2544]], "total_site_moment_bohr_magnetons": 0.0, "start_made_by": "relaxation in the learned potential PET-OMat", "start_angstrom": {"symbols": ["Pd", "Pd", "Pd", "Pd", "Pd", "Pd", "Li", "Pd", "Pd", "Pd", "Pd", "Pd", "Pd", "Pd", "Pd", "Pd", "Pd", "Pd", "Pd", "Pd", "Pd", "Pd", "Pd", "Pd", "Pd", "Pd", "Pd", "Pd", "Pd", "Pd", "Pd", "Pd", "Pd", "Pd", "Pd", "Pd", "Pd", "Pd", "Pd", "Pd", "Pd", "Pd", "Pd", "Pd", "Pd", "Pd", "Pd", "Pd", "Pd", "Pd", "Pd", "Pd", "Pd", "Pd", "Pd", "Pd", "Pd", "Pd", "Pd", "Pd", "Pd", "Pd", "Pd", "Pd", "Pd", "Pd", "Pd", "Pd", "Pd", "Pd", "Pd", "Pd", "Pd", "Pd", "Pd", "Pd", "Pd", "Pd", "Pd", "Pd", "Pd", "Pd", "Pd", "Pd", "Pd", "Pd", "Pd", "Pd", "Pd", "Pd", "Pd", "Pd", "Pd", "Pd", "Pd", "Pd"], "cell": [[8.290332, 0.0, 0.0], [0.0, 8.290332, 0.0], [0.0, -0.829033, 21.45435]], "positions": [[0.696214, 4.892051, 16.186572], [2.074938, 0.838982, 17.33931], [0.696214, 3.082421, 18.000228], [2.072299, 5.442099, 18.470953], [0.696214, -0.605292, 19.153192], [2.068744, 1.69417, 19.917668], [0.696214, 4.029158, 20.44884], [2.067288, 6.313252, 21.082776], [0.696214, 1.121478, 0.378894], [2.066874, 3.449413, 0.988725], [0.696214, 5.773152, 1.539793], [2.075541, 8.066328, 2.319489], [0.696214, 2.028122, 3.01435], [2.075794, 4.417267, 3.521924], [0.696214, 6.653448, 4.158759], [2.074014, 2.580568, 5.310694], [2.076686, 7.171575, 15.642278], [0.696214, 1.231922, 15.03087], [2.077089, 3.481376, 14.349811], [0.696214, 5.805212, 13.647852], [2.078293, -0.166706, 13.04138], [0.696214, 2.128563, 12.392659], [2.077519, 4.427247, 11.71256], [0.696214, 6.73625, 11.064105], [2.078055, 0.74446, 10.430454], [0.696214, 3.053105, 9.781336], [2.077934, 5.350818, 9.101273], [0.696214, 7.646128, 8.455251], [2.078065, 1.675451, 7.847877], [0.696214, 3.999376, 7.142236], [2.077105, 6.245149, 6.461489], [0.696214, 0.306994, 5.858372], [3.459725, 4.900155, 16.176711], [4.84138, 0.826425, 17.336382], [3.45178, 3.061952, 17.955458], [4.84138, 5.422529, 18.472474], [3.463248, -0.613436, 19.156683], [4.84138, 1.695681, 19.91203], [3.426116, 4.025141, 20.485611], [4.84138, 6.328313, 21.101715], [3.461718, 1.142833, 0.39168], [4.84138, 3.4542, 1.00933], [3.457088, 5.788387, 1.57614], [4.84138, 8.077651, 2.333675], [3.4616, 2.022881, 3.037057], [4.84138, 4.417588, 3.542601], [3.457444, 6.653342, 4.159599], [4.84138, 2.577876, 5.31988], [4.84138, 7.171988, 15.635223], [3.458766, 1.237022, 15.034936], [4.84138, 3.481316, 14.347218], [3.459663, 5.806045, 13.644508], [4.84138, -0.164696, 13.0409], [3.459226, 2.12889, 12.392651], [4.84138, 4.42717, 11.711478], [3.459545, 6.736529, 11.063636], [4.84138, 0.743867, 10.431016], [3.459388, 3.053643, 9.781737], [4.84138, 5.350802, 9.1008], [3.459669, 7.645481, 8.453267], [4.84138, 1.674137, 7.85159], [3.458739, 3.998815, 7.142198], [4.84138, 6.243505, 6.459972], [3.45897, 0.3094, 5.857199], [6.223035, 4.900155, 16.176711], [7.607822, 0.838982, 17.33931], [6.23098, 3.061952, 17.955458], [7.610461, 5.442099, 18.470953], [6.219512, -0.613436, 19.156683], [7.614016, 1.69417, 19.917668], [6.256644, 4.025141, 20.485611], [7.615472, 6.313252, 21.082776], [6.221042, 1.142833, 0.39168], [7.615887, 3.449413, 0.988725], [6.225672, 5.788387, 1.57614], [7.607219, 8.066328, 2.319489], [6.22116, 2.022881, 3.037057], [7.606966, 4.417267, 3.521924], [6.225316, 6.653342, 4.159599], [7.608747, 2.580568, 5.310694], [7.606074, 7.171575, 15.642278], [6.223994, 1.237022, 15.034936], [7.605671, 3.481376, 14.349811], [6.223097, 5.806045, 13.644508], [7.604467, -0.166706, 13.04138], [6.223534, 2.12889, 12.392651], [7.605241, 4.427247, 11.71256], [6.223215, 6.736529, 11.063636], [7.604705, 0.74446, 10.430454], [6.223372, 3.053643, 9.781737], [7.604826, 5.350818, 9.101273], [6.223091, 7.645481, 8.453267], [7.604695, 1.675451, 7.847877], [6.224021, 3.998815, 7.142198], [7.605655, 6.245149, 6.461489], [6.223791, 0.3094, 5.857199]]}, "relaxed_by_dft_angstrom": {"symbols": ["Pd", "Pd", "Pd", "Pd", "Pd", "Pd", "Li", "Pd", "Pd", "Pd", "Pd", "Pd", "Pd", "Pd", "Pd", "Pd", "Pd", "Pd", "Pd", "Pd", "Pd", "Pd", "Pd", "Pd", "Pd", "Pd", "Pd", "Pd", "Pd", "Pd", "Pd", "Pd", "Pd", "Pd", "Pd", "Pd", "Pd", "Pd", "Pd", "Pd", "Pd", "Pd", "Pd", "Pd", "Pd", "Pd", "Pd", "Pd", "Pd", "Pd", "Pd", "Pd", "Pd", "Pd", "Pd", "Pd", "Pd", "Pd", "Pd", "Pd", "Pd", "Pd", "Pd", "Pd", "Pd", "Pd", "Pd", "Pd", "Pd", "Pd", "Pd", "Pd", "Pd", "Pd", "Pd", "Pd", "Pd", "Pd", "Pd", "Pd", "Pd", "Pd", "Pd", "Pd", "Pd", "Pd", "Pd", "Pd", "Pd", "Pd", "Pd", "Pd", "Pd", "Pd", "Pd", "Pd"], "cell": [[8.290332, 0.0, 0.0], [0.0, 8.290332, 0.0], [0.0, -0.829033, 21.45435]], "positions": [[0.696214, 4.896956, 16.187133], [2.073794, 0.82003, 17.346381], [0.696214, 3.072894, 17.990913], [2.073558, 5.425718, 18.473973], [0.696214, -0.615586, 19.162196], [2.068359, 1.699013, 19.918682], [0.696214, 4.025028, 20.449178], [2.0662, 6.30833, 21.087695], [0.696214, 1.127728, 0.372722], [2.066223, 3.45511, 0.992035], [0.696214, 5.767629, 1.532732], [2.074236, 8.073781, 2.311622], [0.696214, 2.039416, 3.013632], [2.078827, 4.429447, 3.526698], [0.696214, 6.668727, 4.151431], [2.072818, 2.581835, 5.310247], [2.076528, 7.168749, 15.633006], [0.696214, 1.229683, 15.038633], [2.076496, 3.481038, 14.353275], [0.696214, 5.805843, 13.64227], [2.078575, -0.165922, 13.037263], [0.696214, 2.131616, 12.400043], [2.077273, 4.426293, 11.715199], [0.696214, 6.731915, 11.054042], [2.078077, 0.748759, 10.440732], [0.696214, 3.053675, 9.779502], [2.078044, 5.347217, 9.094185], [0.696214, 7.645131, 8.458518], [2.077446, 1.674609, 7.853609], [0.696214, 3.998848, 7.141911], [2.077073, 6.246688, 6.45337], [0.696214, 0.309454, 5.866758], [3.457302, 4.902179, 16.176941], [4.84138, 0.794589, 17.342996], [3.4575, 3.045704, 17.943932], [4.84138, 5.406301, 18.472462], [3.46115, -0.625604, 19.166582], [4.84138, 1.694157, 19.9092], [3.425908, 4.022375, 20.47884], [4.84138, 6.323765, 21.109151], [3.461456, 1.149942, 0.387169], [4.84138, 3.4661, 1.009886], [3.455528, 5.791073, 1.575422], [4.84138, 8.086677, 2.327242], [3.46322, 2.034498, 3.038215], [4.84138, 4.431866, 3.549911], [3.457694, 6.676906, 4.155591], [4.84138, 2.579193, 5.319623], [4.84138, 7.166778, 15.618215], [3.459827, 1.234896, 15.043824], [4.84138, 3.48281, 14.35033], [3.458945, 5.80615, 13.637688], [4.84138, -0.163708, 13.034186], [3.459119, 2.132391, 12.400745], [4.84138, 4.425962, 11.713796], [3.459359, 6.731554, 11.053295], [4.84138, 0.748703, 10.440877], [3.459255, 3.054109, 9.779889], [4.84138, 5.347428, 9.093561], [3.459635, 7.644527, 8.458435], [4.84138, 1.673966, 7.858099], [3.458836, 3.997902, 7.141118], [4.84138, 6.245415, 6.452628], [3.45902, 0.314973, 5.869981], [6.225458, 4.902179, 16.176941], [7.608966, 0.82003, 17.346381], [6.22526, 3.045704, 17.943932], [7.609202, 5.425718, 18.473973], [6.22161, -0.625604, 19.166582], [7.614401, 1.699013, 19.918682], [6.256852, 4.022375, 20.47884], [7.61656, 6.30833, 21.087695], [6.221304, 1.149942, 0.387169], [7.616537, 3.45511, 0.992035], [6.227232, 5.791073, 1.575422], [7.608524, 8.073781, 2.311622], [6.21954, 2.034498, 3.038215], [7.603933, 4.429447, 3.526698], [6.225066, 6.676906, 4.155591], [7.609943, 2.581835, 5.310247], [7.606232, 7.168749, 15.633006], [6.222934, 1.234896, 15.043824], [7.606264, 3.481038, 14.353275], [6.223815, 5.80615, 13.637688], [7.604185, -0.165922, 13.037263], [6.223641, 2.132391, 12.400745], [7.605487, 4.426293, 11.715199], [6.223401, 6.731554, 11.053295], [7.604683, 0.748759, 10.440732], [6.223505, 3.054109, 9.779889], [7.604716, 5.347217, 9.094185], [6.223126, 7.644527, 8.458435], [7.605314, 1.674609, 7.853609], [6.223924, 3.997902, 7.141118], [7.605687, 6.246688, 6.45337], [6.22374, 0.314973, 5.869981]]}}, {"cell": "Σ9(221) tilt boundary with one Li", "site": "in place of one Pd, 0.1 Å from site 2, with like sites only 2.76 Å apart, 10 neighbours at 2.51–2.85 Å and the next at 3.28", "energy_from_the_grain_eV": -0.049, "k_mesh": [4, 4, 2], "energy_eV": -663843.7665592035, "stress_GPa": [[1.554, -0.0, 0.0], [-0.0, 0.5374, 0.1093], [0.0, 0.1093, -0.2078]], "total_site_moment_bohr_magnetons": 0.0, "start_made_by": "relaxation in the learned potential PET-OMat", "start_angstrom": {"symbols": ["Pd", "Pd", "Pd", "Pd", "Pd", "Pd", "Pd", "Pd", "Pd", "Pd", "Pd", "Pd", "Pd", "Pd", "Pd", "Pd", "Pd", "Pd", "Pd", "Pd", "Pd", "Pd", "Pd", "Pd", "Pd", "Pd", "Pd", "Pd", "Pd", "Pd", "Pd", "Pd", "Pd", "Pd", "Pd", "Pd", "Pd", "Pd", "Pd", "Pd", "Pd", "Pd", "Pd", "Pd", "Pd", "Pd", "Pd", "Pd", "Pd", "Pd", "Pd", "Pd", "Pd", "Pd", "Pd", "Pd", "Pd", "Pd", "Pd", "Pd", "Pd", "Pd", "Pd", "Pd", "Pd", "Pd", "Pd", "Pd", "Pd", "Pd", "Pd", "Pd", "Pd", "Pd", "Pd", "Pd", "Pd", "Li", "Pd", "Pd", "Pd", "Pd", "Pd", "Pd", "Pd", "Pd", "Pd", "Pd", "Pd", "Pd", "Pd", "Pd", "Pd", "Pd", "Pd", "Pd"], "cell": [[8.290332, 0.0, 0.0], [0.0, 8.290332, 0.0], [0.0, -0.829033, 21.45435]], "positions": [[0.694024, 4.898528, 16.174271], [2.07583, 0.816552, 17.331575], [0.695588, 3.058632, 17.956006], [2.07618, 5.441142, 18.460131], [0.69412, -0.604141, 19.166106], [2.078118, 1.687313, 19.910003], [0.693411, 4.032952, 20.503919], [2.077803, 6.344891, 21.100712], [0.69312, 1.157129, 0.404567], [2.077365, 3.457505, 1.011226], [0.680179, 5.787966, 1.611054], [2.079975, 8.084036, 2.33038], [0.692918, 2.076437, 3.030669], [2.052515, 4.425603, 3.545609], [0.691121, 6.655176, 4.147552], [2.074508, 2.565157, 5.311085], [2.077097, 7.168048, 15.625351], [0.695615, 1.234529, 15.029893], [2.077538, 3.479135, 14.343405], [0.695781, 5.800896, 13.635375], [2.077799, -0.169093, 13.032683], [0.69632, 2.125611, 12.386425], [2.077547, 4.420862, 11.703067], [0.695618, 6.728576, 11.05421], [2.07826, 0.737816, 10.425375], [0.696338, 3.047389, 9.770766], [2.077727, 5.340032, 9.088974], [0.696908, 7.634987, 8.451115], [2.079058, 1.665805, 7.847382], [0.690483, 3.986872, 7.118779], [2.073508, 6.228575, 6.445048], [0.695366, 0.292814, 5.868434], [3.459658, 4.901195, 16.170181], [4.843486, 0.816552, 17.331575], [3.459658, 3.055407, 17.94184], [4.843136, 5.441142, 18.460131], [3.459658, -0.606409, 19.153236], [4.841198, 1.687313, 19.910003], [3.459658, 4.03274, 20.477213], [4.841513, 6.344891, 21.100712], [3.459658, 1.142722, 0.390552], [4.841951, 3.457505, 1.011226], [3.459658, 5.787633, 1.581074], [4.839341, 8.084036, 2.33038], [3.459658, 2.053423, 3.025489], [4.866802, 4.425603, 3.545609], [3.459658, 6.640024, 4.151874], [4.844808, 2.565157, 5.311085], [4.842219, 7.168048, 15.625351], [3.459658, 1.234705, 15.030225], [4.841778, 3.479135, 14.343405], [3.459658, 5.80147, 13.634016], [4.841517, -0.169093, 13.032683], [3.459658, 2.124856, 12.387962], [4.841769, 4.420862, 11.703067], [3.459658, 6.728959, 11.053849], [4.841057, 0.737816, 10.425375], [3.459658, 3.046666, 9.776145], [4.841589, 5.340032, 9.088974], [3.459658, 7.632968, 8.444124], [4.840258, 1.665805, 7.847382], [3.459658, 3.987802, 7.132944], [4.845808, 6.228575, 6.445048], [3.459658, 0.295926, 5.851748], [6.225292, 4.898528, 16.174271], [7.604824, 0.817446, 17.336406], [6.223728, 3.058632, 17.956006], [7.604824, 5.438726, 18.472394], [6.225196, -0.604141, 19.166106], [7.604824, 1.691616, 19.918389], [6.225905, 4.032952, 20.503919], [7.604824, 6.349163, 21.123438], [6.226196, 1.157129, 0.404567], [7.604824, 3.47606, 1.073711], [6.239137, 5.787966, 1.611054], [7.604824, 8.108234, 2.35853], [6.226398, 2.076437, 3.030669], [7.604824, 4.473356, 3.647671], [6.228195, 6.655176, 4.147552], [7.604824, 2.549288, 5.278554], [7.604824, 7.170324, 15.627014], [6.223702, 1.234529, 15.029893], [7.604824, 3.479088, 14.342426], [6.223535, 5.800896, 13.635375], [7.604824, -0.168694, 13.032011], [6.222996, 2.125611, 12.386425], [7.604824, 4.420831, 11.701441], [6.223698, 6.728576, 11.05421], [7.604824, 0.739609, 10.423935], [6.222978, 3.047389, 9.770766], [7.604824, 5.339002, 9.084762], [6.222409, 7.634987, 8.451115], [7.604824, 1.671149, 7.841987], [6.228834, 3.986872, 7.118779], [7.604824, 6.236744, 6.447616], [6.22395, 0.292814, 5.868434]]}, "relaxed_by_dft_angstrom": {"symbols": ["Pd", "Pd", "Pd", "Pd", "Pd", "Pd", "Pd", "Pd", "Pd", "Pd", "Pd", "Pd", "Pd", "Pd", "Pd", "Pd", "Pd", "Pd", "Pd", "Pd", "Pd", "Pd", "Pd", "Pd", "Pd", "Pd", "Pd", "Pd", "Pd", "Pd", "Pd", "Pd", "Pd", "Pd", "Pd", "Pd", "Pd", "Pd", "Pd", "Pd", "Pd", "Pd", "Pd", "Pd", "Pd", "Pd", "Pd", "Pd", "Pd", "Pd", "Pd", "Pd", "Pd", "Pd", "Pd", "Pd", "Pd", "Pd", "Pd", "Pd", "Pd", "Pd", "Pd", "Pd", "Pd", "Pd", "Pd", "Pd", "Pd", "Pd", "Pd", "Pd", "Pd", "Pd", "Pd", "Pd", "Pd", "Li", "Pd", "Pd", "Pd", "Pd", "Pd", "Pd", "Pd", "Pd", "Pd", "Pd", "Pd", "Pd", "Pd", "Pd", "Pd", "Pd", "Pd", "Pd"], "cell": [[8.290332, 0.0, 0.0], [0.0, 8.290332, 0.0], [0.0, -0.829033, 21.45435]], "positions": [[0.69271, 4.906396, 16.177138], [2.075922, 0.799308, 17.334166], [0.695976, 3.047923, 17.947736], [2.07637, 5.430234, 18.458951], [0.693147, -0.613253, 19.166855], [2.078034, 1.685697, 19.910516], [0.692285, 4.025818, 20.505053], [2.077145, 6.339829, 21.098997], [0.692503, 1.16008, 0.398365], [2.074634, 3.455906, 1.019769], [0.67849, 5.786051, 1.609991], [2.080808, 8.088296, 2.316723], [0.693635, 2.07759, 3.041814], [2.050657, 4.433672, 3.552497], [0.691655, 6.672898, 4.137847], [2.075407, 2.566795, 5.315183], [2.077748, 7.167331, 15.61169], [0.695305, 1.233685, 15.03567], [2.077196, 3.481717, 14.349381], [0.696267, 5.801807, 13.628825], [2.077697, -0.167555, 13.026659], [0.696113, 2.130572, 12.395746], [2.077887, 4.420119, 11.706544], [0.695515, 6.72415, 11.042346], [2.07838, 0.742227, 10.435193], [0.696968, 3.048881, 9.771206], [2.0778, 5.338362, 9.082954], [0.696903, 7.634281, 8.450604], [2.077456, 1.66203, 7.852489], [0.692639, 3.987917, 7.124008], [2.07622, 6.227211, 6.433729], [0.691232, 0.301246, 5.866481], [3.459658, 4.904646, 16.171903], [4.843394, 0.799308, 17.334166], [3.459658, 3.044789, 17.935901], [4.842946, 5.430234, 18.458951], [3.459658, -0.613434, 19.153235], [4.841282, 1.685697, 19.910516], [3.459658, 4.026038, 20.474024], [4.842171, 6.339829, 21.098997], [3.459658, 1.145385, 0.383369], [4.844682, 3.455906, 1.019769], [3.459658, 5.783068, 1.575906], [4.838508, 8.088296, 2.316723], [3.459658, 2.058542, 3.031176], [4.868659, 4.433672, 3.552497], [3.459658, 6.661999, 4.142046], [4.84391, 2.566795, 5.315183], [4.841569, 7.167331, 15.61169], [3.459658, 1.23504, 15.036419], [4.84212, 3.481717, 14.349381], [3.459658, 5.801973, 13.628228], [4.841619, -0.167555, 13.026659], [3.459658, 2.129359, 12.39616], [4.841429, 4.420119, 11.706544], [3.459658, 6.724844, 11.044878], [4.840936, 0.742227, 10.435193], [3.459658, 3.047888, 9.773494], [4.841516, 5.338362, 9.082954], [3.459658, 7.630432, 8.447812], [4.84186, 1.66203, 7.852489], [3.459658, 3.985109, 7.134681], [4.843096, 6.227211, 6.433729], [3.459658, 0.299942, 5.864288], [6.226606, 4.906396, 16.177138], [7.604824, 0.799871, 17.339604], [6.22334, 3.047923, 17.947736], [7.604824, 5.420824, 18.478625], [6.226169, -0.613253, 19.166855], [7.604824, 1.692358, 19.920722], [6.227031, 4.025818, 20.505053], [7.604824, 6.347679, 21.129592], [6.226813, 1.16008, 0.398365], [7.604824, 3.470877, 1.090251], [6.240826, 5.786051, 1.609991], [7.604824, 8.117458, 2.35078], [6.225681, 2.07759, 3.041814], [7.604824, 4.488422, 3.661109], [6.227661, 6.672898, 4.137847], [7.604824, 2.570978, 5.288156], [7.604824, 7.171118, 15.610968], [6.224012, 1.233685, 15.03567], [7.604824, 3.481753, 14.34905], [6.223049, 5.801807, 13.628825], [7.604824, -0.168205, 13.024238], [6.223203, 2.130572, 12.395746], [7.604824, 4.420818, 11.70553], [6.223802, 6.72415, 11.042346], [7.604824, 0.745073, 10.433832], [6.222348, 3.048881, 9.771206], [7.604824, 5.337324, 9.078567], [6.222413, 7.634281, 8.450604], [7.604824, 1.671562, 7.85199], [6.226677, 3.987917, 7.124008], [7.604824, 6.23952, 6.438258], [6.228084, 0.301246, 5.866481]]}}, {"cell": "Σ9(221) tilt boundary with one Li", "site": "in place of one Pd, 0.0 Å from site 9, with like sites only 2.75 Å apart, 12 neighbours at 2.71–2.80 Å and the next at 3.83", "energy_from_the_grain_eV": -0.013, "k_mesh": [4, 4, 2], "energy_eV": -663843.7301551441, "stress_GPa": [[1.727, -0.0, 0.0], [-0.0, 0.4703, 0.0538], [0.0, 0.0538, -0.1906]], "total_site_moment_bohr_magnetons": 0.0, "start_made_by": "relaxation in the learned potential PET-OMat", "start_angstrom": {"symbols": ["Pd", "Pd", "Pd", "Pd", "Pd", "Pd", "Pd", "Pd", "Pd", "Pd", "Pd", "Pd", "Pd", "Pd", "Pd", "Pd", "Pd", "Pd", "Pd", "Pd", "Pd", "Pd", "Pd", "Pd", "Pd", "Pd", "Pd", "Pd", "Pd", "Pd", "Pd", "Pd", "Pd", "Pd", "Pd", "Pd", "Pd", "Pd", "Pd", "Pd", "Pd", "Pd", "Pd", "Pd", "Pd", "Pd", "Pd", "Pd", "Pd", "Pd", "Pd", "Pd", "Pd", "Pd", "Pd", "Pd", "Pd", "Pd", "Pd", "Pd", "Pd", "Pd", "Pd", "Pd", "Pd", "Pd", "Pd", "Pd", "Pd", "Pd", "Pd", "Li", "Pd", "Pd", "Pd", "Pd", "Pd", "Pd", "Pd", "Pd", "Pd", "Pd", "Pd", "Pd", "Pd", "Pd", "Pd", "Pd", "Pd", "Pd", "Pd", "Pd", "Pd", "Pd", "Pd", "Pd"], "cell": [[8.290332, 0.0, 0.0], [0.0, 8.290332, 0.0], [0.0, -0.829033, 21.45435]], "positions": [[0.694826, 4.897811, 16.173959], [2.083816, 0.823972, 17.336232], [0.697041, 3.05881, 17.955564], [2.07288, 5.447964, 18.457784], [0.682698, -0.620558, 19.183371], [2.077276, 1.677288, 19.91641], [0.682107, 4.060213, 20.483602], [2.042542, 6.346469, 21.101988], [0.687891, 1.127431, 0.384727], [2.079038, 3.472368, 1.002189], [0.681206, 5.807232, 1.563001], [2.073804, 8.089028, 2.330465], [0.696492, 2.038822, 3.017212], [2.081367, 4.42156, 3.547804], [0.694338, 6.660011, 4.146114], [2.077197, 2.568064, 5.313378], [2.077343, 7.167427, 15.634845], [0.694663, 1.235465, 15.041527], [2.077121, 3.477357, 14.345992], [0.69627, 5.802151, 13.640858], [2.077283, -0.168547, 13.041081], [0.696149, 2.124041, 12.39227], [2.077732, 4.421812, 11.709093], [0.696038, 6.73151, 11.061343], [2.077828, 0.738428, 10.430275], [0.695845, 3.047625, 9.779814], [2.077681, 5.344038, 9.097647], [0.696004, 7.637608, 8.450946], [2.077668, 1.668515, 7.850851], [0.695611, 3.99074, 7.139104], [2.077229, 6.234538, 6.453718], [0.696235, 0.301075, 5.85961], [3.459658, 4.895682, 16.172604], [4.8355, 0.823972, 17.336232], [3.459658, 3.059908, 17.956582], [4.846436, 5.447964, 18.457784], [3.459658, -0.61603, 19.169417], [4.84204, 1.677288, 19.91641], [3.459658, 4.050792, 20.477678], [4.876774, 6.346469, 21.101988], [3.459658, 1.135841, 0.395454], [4.840278, 3.472368, 1.002189], [3.459658, 5.813628, 1.575233], [4.845512, 8.089028, 2.330465], [3.459658, 2.044569, 3.024229], [4.837949, 4.42156, 3.547804], [3.459658, 6.662661, 4.156244], [4.842119, 2.568064, 5.313378], [4.841973, 7.167427, 15.634845], [3.459658, 1.233762, 15.032032], [4.842195, 3.477357, 14.345992], [3.459658, 5.8018, 13.64066], [4.842033, -0.168547, 13.041081], [3.459658, 2.124483, 12.391587], [4.841584, 4.421812, 11.709093], [3.459658, 6.731019, 11.061753], [4.841488, 0.738428, 10.430275], [3.459658, 3.047938, 9.780542], [4.841635, 5.344038, 9.097647], [3.459658, 7.637242, 8.452939], [4.841649, 1.668515, 7.850851], [3.459658, 3.991052, 7.14043], [4.842087, 6.234538, 6.453718], [3.459658, 0.302672, 5.865064], [6.22449, 4.897811, 16.173959], [7.604824, 0.808203, 17.353195], [6.222276, 3.05881, 17.955564], [7.604824, 5.434091, 18.481923], [6.236618, -0.620558, 19.183371], [7.604824, 1.691429, 19.916195], [6.237209, 4.060213, 20.483602], [7.604824, 6.347305, 21.126504], [6.231425, 1.127431, 0.384727], [7.604824, 3.448678, 0.998678], [6.23811, 5.807232, 1.563001], [7.604824, 8.079237, 2.306734], [6.222825, 2.038822, 3.017212], [7.604824, 4.421597, 3.52925], [6.224978, 6.660011, 4.146114], [7.604824, 2.570282, 5.307829], [7.604824, 7.168569, 15.636014], [6.224653, 1.235465, 15.041527], [7.604824, 3.478305, 14.34565], [6.223046, 5.802151, 13.640858], [7.604824, -0.167802, 13.041987], [6.223167, 2.124041, 12.39227], [7.604824, 4.422079, 11.708875], [6.223278, 6.73151, 11.061343], [7.604824, 0.738766, 10.429092], [6.223472, 3.047625, 9.779814], [7.604824, 5.344694, 9.096576], [6.223312, 7.637608, 8.450946], [7.604824, 1.668817, 7.847482], [6.223705, 3.99074, 7.139104], [7.604824, 6.235683, 6.451074], [6.223081, 0.301075, 5.85961]]}, "relaxed_by_dft_angstrom": {"symbols": ["Pd", "Pd", "Pd", "Pd", "Pd", "Pd", "Pd", "Pd", "Pd", "Pd", "Pd", "Pd", "Pd", "Pd", "Pd", "Pd", "Pd", "Pd", "Pd", "Pd", "Pd", "Pd", "Pd", "Pd", "Pd", "Pd", "Pd", "Pd", "Pd", "Pd", "Pd", "Pd", "Pd", "Pd", "Pd", "Pd", "Pd", "Pd", "Pd", "Pd", "Pd", "Pd", "Pd", "Pd", "Pd", "Pd", "Pd", "Pd", "Pd", "Pd", "Pd", "Pd", "Pd", "Pd", "Pd", "Pd", "Pd", "Pd", "Pd", "Pd", "Pd", "Pd", "Pd", "Pd", "Pd", "Pd", "Pd", "Pd", "Pd", "Pd", "Pd", "Li", "Pd", "Pd", "Pd", "Pd", "Pd", "Pd", "Pd", "Pd", "Pd", "Pd", "Pd", "Pd", "Pd", "Pd", "Pd", "Pd", "Pd", "Pd", "Pd", "Pd", "Pd", "Pd", "Pd", "Pd"], "cell": [[8.290332, 0.0, 0.0], [0.0, 8.290332, 0.0], [0.0, -0.829033, 21.45435]], "positions": [[0.694826, 4.897811, 16.173959], [2.083816, 0.823972, 17.336232], [0.697041, 3.05881, 17.955564], [2.07288, 5.447964, 18.457784], [0.682698, -0.620558, 19.183371], [2.077276, 1.677288, 19.91641], [0.682107, 4.060213, 20.483602], [2.042542, 6.346469, 21.101988], [0.687891, 1.127431, 0.384727], [2.079038, 3.472368, 1.002189], [0.681206, 5.807232, 1.563001], [2.073804, 8.089028, 2.330465], [0.696492, 2.038822, 3.017212], [2.081367, 4.42156, 3.547804], [0.694338, 6.660011, 4.146114], [2.077197, 2.568064, 5.313378], [2.077343, 7.167427, 15.634845], [0.694663, 1.235465, 15.041527], [2.077121, 3.477357, 14.345992], [0.69627, 5.802151, 13.640858], [2.077283, -0.168547, 13.041081], [0.696149, 2.124041, 12.39227], [2.077732, 4.421812, 11.709093], [0.696038, 6.73151, 11.061343], [2.077828, 0.738428, 10.430275], [0.695845, 3.047625, 9.779814], [2.077681, 5.344038, 9.097647], [0.696004, 7.637608, 8.450946], [2.077668, 1.668515, 7.850851], [0.695611, 3.99074, 7.139104], [2.077229, 6.234538, 6.453718], [0.696235, 0.301075, 5.85961], [3.459658, 4.895682, 16.172604], [4.8355, 0.823972, 17.336232], [3.459658, 3.059908, 17.956582], [4.846436, 5.447964, 18.457784], [3.459658, -0.61603, 19.169417], [4.84204, 1.677288, 19.91641], [3.459658, 4.050792, 20.477678], [4.876774, 6.346469, 21.101988], [3.459658, 1.135841, 0.395454], [4.840278, 3.472368, 1.002189], [3.459658, 5.813628, 1.575233], [4.845512, 8.089028, 2.330465], [3.459658, 2.044569, 3.024229], [4.837949, 4.42156, 3.547804], [3.459658, 6.662661, 4.156244], [4.842119, 2.568064, 5.313378], [4.841973, 7.167427, 15.634845], [3.459658, 1.233762, 15.032032], [4.842195, 3.477357, 14.345992], [3.459658, 5.8018, 13.64066], [4.842033, -0.168547, 13.041081], [3.459658, 2.124483, 12.391587], [4.841584, 4.421812, 11.709093], [3.459658, 6.731019, 11.061753], [4.841488, 0.738428, 10.430275], [3.459658, 3.047938, 9.780542], [4.841635, 5.344038, 9.097647], [3.459658, 7.637242, 8.452939], [4.841649, 1.668515, 7.850851], [3.459658, 3.991052, 7.14043], [4.842087, 6.234538, 6.453718], [3.459658, 0.302672, 5.865064], [6.22449, 4.897811, 16.173959], [7.604824, 0.808203, 17.353195], [6.222276, 3.05881, 17.955564], [7.604824, 5.434091, 18.481923], [6.236618, -0.620558, 19.183371], [7.604824, 1.691429, 19.916195], [6.237209, 4.060213, 20.483602], [7.604824, 6.347305, 21.126504], [6.231425, 1.127431, 0.384727], [7.604824, 3.448678, 0.998678], [6.23811, 5.807232, 1.563001], [7.604824, 8.079237, 2.306734], [6.222825, 2.038822, 3.017212], [7.604824, 4.421597, 3.52925], [6.224978, 6.660011, 4.146114], [7.604824, 2.570282, 5.307829], [7.604824, 7.168569, 15.636014], [6.224653, 1.235465, 15.041527], [7.604824, 3.478305, 14.34565], [6.223046, 5.802151, 13.640858], [7.604824, -0.167802, 13.041987], [6.223167, 2.124041, 12.39227], [7.604824, 4.422079, 11.708875], [6.223278, 6.73151, 11.061343], [7.604824, 0.738766, 10.429092], [6.223472, 3.047625, 9.779814], [7.604824, 5.344694, 9.096576], [6.223312, 7.637608, 8.450946], [7.604824, 1.668817, 7.847482], [6.223705, 3.99074, 7.139104], [7.604824, 6.235683, 6.451074], [6.223081, 0.301075, 5.85961]]}}, {"cell": "Σ9(221) tilt boundary with one Li", "site": "interstitial, with like sites only 2.75 Å apart, 8 neighbours at 2.25–2.52 Å and the next at 3.42", "energy_from_the_grain_eV": 0.151, "k_mesh": [4, 4, 2], "energy_eV": -670829.2596789895, "stress_GPa": [[0.7333, -0.0, -0.0], [-0.0, -0.5654, 0.0472], [-0.0, 0.0472, -1.8283]], "total_site_moment_bohr_magnetons": 0.0, "start_made_by": "relaxation in the learned potential PET-OMat", "start_angstrom": {"symbols": ["Pd", "Pd", "Pd", "Pd", "Pd", "Pd", "Pd", "Pd", "Pd", "Pd", "Pd", "Pd", "Pd", "Pd", "Pd", "Pd", "Pd", "Pd", "Pd", "Pd", "Pd", "Pd", "Pd", "Pd", "Pd", "Pd", "Pd", "Pd", "Pd", "Pd", "Pd", "Pd", "Pd", "Pd", "Pd", "Pd", "Pd", "Pd", "Pd", "Pd", "Pd", "Pd", "Pd", "Pd", "Pd", "Pd", "Pd", "Pd", "Pd", "Pd", "Pd", "Pd", "Pd", "Pd", "Pd", "Pd", "Pd", "Pd", "Pd", "Pd", "Pd", "Pd", "Pd", "Pd", "Pd", "Pd", "Pd", "Pd", "Pd", "Pd", "Pd", "Pd", "Pd", "Pd", "Pd", "Pd", "Pd", "Pd", "Pd", "Pd", "Pd", "Pd", "Pd", "Pd", "Pd", "Pd", "Pd", "Pd", "Pd", "Pd", "Pd", "Pd", "Pd", "Pd", "Pd", "Pd", "Li"], "cell": [[8.290332, 0.0, 0.0], [0.0, 8.290332, 0.0], [0.0, -0.829033, 21.45435]], "positions": [[0.695744, 4.883378, 16.173529], [2.103654, 0.838312, 17.328351], [0.695744, 3.049209, 17.962215], [2.069808, 5.460434, 18.466605], [0.695744, -0.596789, 19.146895], [2.067435, 1.666166, 19.951588], [0.695744, 4.028562, 20.492799], [2.070443, 6.34392, 21.117419], [0.695744, 1.13049, 0.417857], [2.074724, 3.446678, 1.03696], [0.695744, 5.792287, 1.592838], [2.076148, 8.088309, 2.356076], [0.695744, 2.037225, 3.048646], [2.076505, 4.421864, 3.564244], [0.695744, 6.655562, 4.164129], [2.073608, 2.572258, 5.325022], [2.063986, 7.168926, 15.630506], [0.695744, 1.232737, 15.032489], [2.089271, 3.463511, 14.343725], [0.695744, 5.785446, 13.640277], [2.063276, -0.180928, 13.011339], [0.695744, 2.122614, 12.387504], [2.079592, 4.419697, 11.701514], [0.695744, 6.717888, 11.049048], [2.071301, 0.736279, 10.410474], [0.695744, 3.048782, 9.778835], [2.077485, 5.344683, 9.090012], [0.695744, 7.635518, 8.445075], [2.074465, 1.668249, 7.844316], [0.695744, 3.993284, 7.144733], [2.075582, 6.235704, 6.456683], [0.695744, 0.302494, 5.858576], [3.451638, 4.904822, 16.175573], [4.84091, 0.707289, 17.377356], [3.394428, 3.086645, 18.093656], [4.84091, 5.440038, 18.473229], [3.445809, -0.611427, 19.199657], [4.84091, 1.676095, 19.947919], [3.462324, 4.048082, 20.551787], [4.84091, 6.351893, 21.130638], [3.459199, 1.13863, 0.42512], [4.84091, 3.445954, 1.049255], [3.458847, 5.801559, 1.612514], [4.84091, 8.093685, 2.365182], [3.457183, 2.039228, 3.052768], [4.84091, 4.426925, 3.572422], [3.455415, 6.658207, 4.167569], [4.84091, 2.571491, 5.320469], [4.84091, 7.150188, 15.582811], [3.456315, 1.178416, 14.966304], [4.84091, 3.55258, 14.127836], [3.445756, 5.821774, 13.611978], [4.84091, -0.169648, 12.982057], [3.449285, 2.116383, 12.33507], [4.84091, 4.458941, 11.614604], [3.453517, 6.742111, 11.027714], [4.84091, 0.743296, 10.388178], [3.455383, 3.051793, 9.74885], [4.84091, 5.359136, 9.057416], [3.456139, 7.644083, 8.430228], [4.84091, 1.671834, 7.832338], [3.457171, 3.996414, 7.128143], [4.84091, 6.238427, 6.446329], [3.457833, 0.308585, 5.851286], [6.230182, 4.904822, 16.175573], [7.578166, 0.838312, 17.328351], [6.287392, 3.086645, 18.093656], [7.612012, 5.460434, 18.466605], [6.236011, -0.611427, 19.199657], [7.614385, 1.666166, 19.951588], [6.219496, 4.048082, 20.551787], [7.611377, 6.34392, 21.117419], [6.222621, 1.13863, 0.42512], [7.607097, 3.446678, 1.03696], [6.222973, 5.801559, 1.612514], [7.605672, 8.088309, 2.356076], [6.224637, 2.039228, 3.052768], [7.605315, 4.421864, 3.564244], [6.226405, 6.658207, 4.167569], [7.608212, 2.572258, 5.325022], [7.617834, 7.168926, 15.630506], [6.225505, 1.178416, 14.966304], [7.592549, 3.463511, 14.343725], [6.236064, 5.821774, 13.611978], [7.618545, -0.180928, 13.011339], [6.232536, 2.116383, 12.33507], [7.602228, 4.419697, 11.701514], [6.228303, 6.742111, 11.027714], [7.610519, 0.736279, 10.410474], [6.226437, 3.051793, 9.74885], [7.604335, 5.344683, 9.090012], [6.225681, 7.644083, 8.430228], [7.607355, 1.668249, 7.844316], [6.224649, 3.996414, 7.128143], [7.606238, 6.235704, 6.456683], [6.223987, 0.308585, 5.851286], [4.84091, 2.803601, 16.256168]]}, "relaxed_by_dft_angstrom": {"symbols": ["Pd", "Pd", "Pd", "Pd", "Pd", "Pd", "Pd", "Pd", "Pd", "Pd", "Pd", "Pd", "Pd", "Pd", "Pd", "Pd", "Pd", "Pd", "Pd", "Pd", "Pd", "Pd", "Pd", "Pd", "Pd", "Pd", "Pd", "Pd", "Pd", "Pd", "Pd", "Pd", "Pd", "Pd", "Pd", "Pd", "Pd", "Pd", "Pd", "Pd", "Pd", "Pd", "Pd", "Pd", "Pd", "Pd", "Pd", "Pd", "Pd", "Pd", "Pd", "Pd", "Pd", "Pd", "Pd", "Pd", "Pd", "Pd", "Pd", "Pd", "Pd", "Pd", "Pd", "Pd", "Pd", "Pd", "Pd", "Pd", "Pd", "Pd", "Pd", "Pd", "Pd", "Pd", "Pd", "Pd", "Pd", "Pd", "Pd", "Pd", "Pd", "Pd", "Pd", "Pd", "Pd", "Pd", "Pd", "Pd", "Pd", "Pd", "Pd", "Pd", "Pd", "Pd", "Pd", "Pd", "Li"], "cell": [[8.290332, 0.0, 0.0], [0.0, 8.290332, 0.0], [0.0, -0.829033, 21.45435]], "positions": [[0.695744, 4.888065, 16.17697], [2.101057, 0.820468, 17.33044], [0.695744, 3.039302, 17.958283], [2.071563, 5.448648, 18.464985], [0.695744, -0.605183, 19.14877], [2.068703, 1.662073, 19.952411], [0.695744, 4.022062, 20.491151], [2.070777, 6.34122, 21.119734], [0.695744, 1.132228, 0.412259], [2.074865, 3.44918, 1.042048], [0.695744, 5.793361, 1.590988], [2.076104, 8.099683, 2.348675], [0.695744, 2.051402, 3.051041], [2.07661, 4.43465, 3.573578], [0.695744, 6.678035, 4.156079], [2.073453, 2.57227, 5.327768], [2.067057, 7.164834, 15.620279], [0.695744, 1.229425, 15.037845], [2.086829, 3.46594, 14.348365], [0.695744, 5.785934, 13.637921], [2.063626, -0.181043, 13.007538], [0.695744, 2.124156, 12.397062], [2.079804, 4.418284, 11.706326], [0.695744, 6.711808, 11.041476], [2.071106, 0.738605, 10.421599], [0.695744, 3.048147, 9.780245], [2.077915, 5.340752, 9.08377], [0.695744, 7.632232, 8.450117], [2.074151, 1.666776, 7.852711], [0.695744, 3.992456, 7.145932], [2.075898, 6.236077, 6.445991], [0.695744, 0.306176, 5.871725], [3.454782, 4.899549, 16.175559], [4.84091, 0.703911, 17.369823], [3.394795, 3.074656, 18.08358], [4.84091, 5.427166, 18.474181], [3.447183, -0.619365, 19.196925], [4.84091, 1.673631, 19.946789], [3.461068, 4.043037, 20.545504], [4.84091, 6.349388, 21.131769], [3.459908, 1.141876, 0.420123], [4.84091, 3.44911, 1.050512], [3.459009, 5.801884, 1.609623], [4.84091, 8.104115, 2.356724], [3.457469, 2.052004, 3.055889], [4.84091, 4.43892, 3.579903], [3.455615, 6.680692, 4.158171], [4.84091, 2.572484, 5.322928], [4.84091, 7.148282, 15.575322], [3.454902, 1.180151, 14.969999], [4.84091, 3.550625, 14.144023], [3.446594, 5.821547, 13.606443], [4.84091, -0.167991, 12.977247], [3.449911, 2.122027, 12.34308], [4.84091, 4.459293, 11.619862], [3.453932, 6.7376, 11.01774], [4.84091, 0.748046, 10.396527], [3.455315, 3.052297, 9.748502], [4.84091, 5.356098, 9.050869], [3.456236, 7.642627, 8.433301], [4.84091, 1.670997, 7.838766], [3.457055, 3.995646, 7.128403], [4.84091, 6.236541, 6.435478], [3.458323, 0.311882, 5.863007], [6.227038, 4.899549, 16.175559], [7.580763, 0.820468, 17.33044], [6.287025, 3.074656, 18.08358], [7.610257, 5.448648, 18.464985], [6.234637, -0.619365, 19.196925], [7.613117, 1.662073, 19.952411], [6.220752, 4.043037, 20.545504], [7.611043, 6.34122, 21.119734], [6.221912, 1.141876, 0.420123], [7.606955, 3.44918, 1.042048], [6.222811, 5.801884, 1.609623], [7.605716, 8.099683, 2.348675], [6.224351, 2.052004, 3.055889], [7.60521, 4.43465, 3.573578], [6.226205, 6.680692, 4.158171], [7.608367, 2.57227, 5.327768], [7.614763, 7.164834, 15.620279], [6.226918, 1.180151, 14.969999], [7.594992, 3.46594, 14.348365], [6.235226, 5.821547, 13.606443], [7.618195, -0.181043, 13.007538], [6.231909, 2.122027, 12.34308], [7.602016, 4.418284, 11.706326], [6.227888, 6.7376, 11.01774], [7.610714, 0.738605, 10.421599], [6.226505, 3.052297, 9.748502], [7.603905, 5.340752, 9.08377], [6.225584, 7.642627, 8.433301], [7.607669, 1.666776, 7.852711], [6.224765, 3.995646, 7.128403], [7.605922, 6.236077, 6.445991], [6.223497, 0.311882, 5.863007], [4.84091, 2.79587, 16.263041]]}}, {"cell": "clean Σ5(100) twist boundary", "k_mesh": [4, 4, 2], "energy_eV": -698565.9906423743, "stress_GPa": [[2.1605, 0.0, -0.0], [0.0, 2.1605, -0.0], [-0.0, -0.0, -0.3227]], "total_site_moment_bohr_magnetons": 0.0, "start_made_by": "relaxation in the learned potential PET-OMat", "start_angstrom": {"symbols": ["Pd", "Pd", "Pd", "Pd", "Pd", "Pd", "Pd", "Pd", "Pd", "Pd", "Pd", "Pd", "Pd", "Pd", "Pd", "Pd", "Pd", "Pd", "Pd", "Pd", "Pd", "Pd", "Pd", "Pd", "Pd", "Pd", "Pd", "Pd", "Pd", "Pd", "Pd", "Pd", "Pd", "Pd", "Pd", "Pd", "Pd", "Pd", "Pd", "Pd", "Pd", "Pd", "Pd", "Pd", "Pd", "Pd", "Pd", "Pd", "Pd", "Pd", "Pd", "Pd", "Pd", "Pd", "Pd", "Pd", "Pd", "Pd", "Pd", "Pd", "Pd", "Pd", "Pd", "Pd", "Pd", "Pd", "Pd", "Pd", "Pd", "Pd", "Pd", "Pd", "Pd", "Pd", "Pd", "Pd", "Pd", "Pd", "Pd", "Pd", "Pd", "Pd", "Pd", "Pd", "Pd", "Pd", "Pd", "Pd", "Pd", "Pd", "Pd", "Pd", "Pd", "Pd", "Pd", "Pd", "Pd", "Pd", "Pd", "Pd"], "cell": [[8.290332, -2.763444, 0.0], [2.763444, 8.290332, 0.0], [0.0, 0.0, 20.149965]], "positions": [[8.56476, 2.975949, 16.29639], [3.108449, 2.921573, 16.29639], [2.983496, 5.668816, 16.29639], [0.290629, 0.087552, 16.29639], [8.57286, 0.150028, 16.052648], [9.954582, 4.295194, 18.255777], [4.441888, 4.322598, 18.193083], [7.218542, 1.517556, 18.193083], [1.636847, 1.545944, 18.193083], [1.650056, 4.267791, 18.193083], [0.291042, 0.158407, 0.010565], [8.57286, 0.150028, 0.010565], [8.564347, 2.905094, 0.010565], [3.037594, 2.921986, 0.010565], [3.054351, 5.668403, 0.010565], [1.636847, 1.545944, 1.978013], [1.650056, 4.267791, 1.978013], [9.954582, 4.295194, 1.915319], [4.441888, 4.322598, 1.978013], [7.218542, 1.517556, 1.978013], [3.108449, 2.921573, 3.874706], [2.983496, 5.668816, 3.874706], [5.817517, 2.850996, 3.874706], [8.57286, 0.150028, 4.118448], [8.56476, 2.975949, 3.874706], [8.25255, 2.039318, 13.949689], [2.171818, 3.233783, 13.949689], [9.954582, 4.295194, 14.193431], [6.683571, -0.170282, 13.949689], [0.602839, 1.024183, 13.949689], [1.945682, 5.154667, 12.052995], [4.146263, 3.435722, 12.052995], [6.331666, 1.813182, 12.052995], [8.57286, 0.150028, 11.990302], [8.050611, 4.013763, 12.052995], [6.626639, -0.1281, 10.085548], [0.560657, 0.967251, 10.085548], [8.294732, 2.09625, 10.085548], [2.22875, 3.191601, 10.085548], [9.954582, 4.295194, 10.085548], [8.57286, 0.150028, 8.180794], [2.523723, 1.250319, 8.118101], [1.945682, 5.154667, 8.118101], [4.146263, 3.435722, 8.118101], [6.331666, 1.813182, 8.118101], [2.171818, 3.233783, 6.221407], [9.954582, 4.295194, 5.977665], [6.683571, -0.170282, 6.221407], [0.602839, 1.024183, 6.221407], [8.25255, 2.039318, 6.221407], [3.037872, 0.212505, 16.29639], [8.635337, 5.685017, 16.29639], [5.74694, 0.141928, 16.29639], [5.817517, 2.850996, 16.29639], [5.809416, 5.676916, 16.052648], [4.427694, 1.53175, 18.255777], [7.205332, -1.20429, 18.193083], [4.455098, 7.044445, 18.193083], [7.163735, 4.309388, 18.193083], [4.4135, -1.259097, 18.193083], [5.81793, 2.921851, 0.010565], [5.809416, 5.676916, 0.010565], [3.037459, 0.14165, 0.010565], [8.564482, 5.68543, 0.010565], [5.817795, 0.141515, 0.010565], [7.163735, 4.309388, 1.978013], [4.4135, -1.259097, 1.978013], [4.427694, 1.53175, 1.915319], [7.205332, -1.20429, 1.978013], [4.455098, 7.044445, 1.978013], [8.635337, 5.685017, 3.874706], [5.74694, 0.141928, 3.874706], [0.290629, 0.087552, 3.874706], [5.809416, 5.676916, 4.118448], [3.037872, 0.212505, 3.874706], [2.725662, -0.724126, 13.949689], [7.698706, 5.997227, 13.949689], [4.427694, 1.53175, 14.193431], [3.920127, 5.356606, 13.949689], [6.129727, 3.787627, 13.949689], [4.709126, -0.372221, 12.052995], [6.909707, -2.091166, 12.052995], [3.568222, 7.34007, 12.052995], [5.809416, 5.676916, 11.990302], [2.523723, 1.250319, 12.052995], [3.863195, 5.398788, 10.085548], [6.087545, 3.730695, 10.085548], [2.767844, -0.667194, 10.085548], [7.755638, 5.955045, 10.085548], [4.427694, 1.53175, 10.085548], [5.809416, 5.676916, 8.180794], [8.050611, 4.013763, 8.118101], [4.709126, -0.372221, 8.118101], [6.909707, -2.091166, 8.118101], [3.568222, 7.34007, 8.118101], [7.698706, 5.997227, 6.221407], [4.427694, 1.53175, 5.977665], [3.920127, 5.356606, 6.221407], [6.129727, 3.787627, 6.221407], [2.725662, -0.724126, 6.221407]]}, "relaxed_by_dft_angstrom": {"symbols": ["Pd", "Pd", "Pd", "Pd", "Pd", "Pd", "Pd", "Pd", "Pd", "Pd", "Pd", "Pd", "Pd", "Pd", "Pd", "Pd", "Pd", "Pd", "Pd", "Pd", "Pd", "Pd", "Pd", "Pd", "Pd", "Pd", "Pd", "Pd", "Pd", "Pd", "Pd", "Pd", "Pd", "Pd", "Pd", "Pd", "Pd", "Pd", "Pd", "Pd", "Pd", "Pd", "Pd", "Pd", "Pd", "Pd", "Pd", "Pd", "Pd", "Pd", "Pd", "Pd", "Pd", "Pd", "Pd", "Pd", "Pd", "Pd", "Pd", "Pd", "Pd", "Pd", "Pd", "Pd", "Pd", "Pd", "Pd", "Pd", "Pd", "Pd", "Pd", "Pd", "Pd", "Pd", "Pd", "Pd", "Pd", "Pd", "Pd", "Pd", "Pd", "Pd", "Pd", "Pd", "Pd", "Pd", "Pd", "Pd", "Pd", "Pd", "Pd", "Pd", "Pd", "Pd", "Pd", "Pd", "Pd", "Pd", "Pd", "Pd"], "cell": [[8.290332, -2.763444, 0.0], [2.763444, 8.290332, 0.0], [0.0, 0.0, 20.149965]], "positions": [[8.561936, 2.984952, 16.293233], [3.117452, 2.924397, 16.293233], [2.974493, 5.665992, 16.293233], [0.293453, 0.078549, 16.293233], [8.57286, 0.150028, 16.050389], [9.954582, 4.295194, 18.257148], [4.439693, 4.324836, 18.194437], [7.22078, 1.519752, 18.194437], [1.634609, 1.543749, 18.194437], [1.652252, 4.265553, 18.194437], [0.287101, 0.160391, 0.010565], [8.57286, 0.150028, 0.010565], [8.568288, 2.90311, 0.010565], [3.03561, 2.918045, 0.010565], [3.056334, 5.672344, 0.010565], [1.634609, 1.543749, 1.976659], [1.652252, 4.265553, 1.976659], [9.954582, 4.295194, 1.913948], [4.439693, 4.324836, 1.976659], [7.22078, 1.519752, 1.976659], [3.117452, 2.924397, 3.877863], [2.974493, 5.665992, 3.877863], [5.820341, 2.841993, 3.877863], [8.57286, 0.150028, 4.120707], [8.561936, 2.984952, 3.877863], [8.244889, 2.03381, 13.952845], [2.16631, 3.241444, 13.952845], [9.954582, 4.295194, 14.19569], [6.689079, -0.177943, 13.952845], [0.6105, 1.029691, 13.952845], [1.948781, 5.15514, 12.051642], [4.143164, 3.435249, 12.051642], [6.331193, 1.816281, 12.051642], [8.57286, 0.150028, 11.988931], [8.051084, 4.010664, 12.051642], [6.627417, -0.123757, 10.085548], [0.556313, 0.968029, 10.085548], [8.299075, 2.095472, 10.085548], [2.227972, 3.187257, 10.085548], [9.954582, 4.295194, 10.085548], [8.57286, 0.150028, 8.182165], [2.524196, 1.24722, 8.119454], [1.948781, 5.15514, 8.119454], [4.143164, 3.435249, 8.119454], [6.331193, 1.816281, 8.119454], [2.16631, 3.241444, 6.21825], [9.954582, 4.295194, 5.975406], [6.689079, -0.177943, 6.21825], [0.6105, 1.029691, 6.21825], [8.244889, 2.03381, 6.21825], [3.035048, 0.221508, 16.293233], [8.64434, 5.687841, 16.293233], [5.737937, 0.139104, 16.293233], [5.820341, 2.841993, 16.293233], [5.809416, 5.676916, 16.050389], [4.427694, 1.53175, 18.257148], [7.203137, -1.202052, 18.194437], [4.457336, 7.04664, 18.194437], [7.161497, 4.307193, 18.194437], [4.415696, -1.261335, 18.194437], [5.813989, 2.923835, 0.010565], [5.809416, 5.676916, 0.010565], [3.0414, 0.139666, 0.010565], [8.562498, 5.681489, 0.010565], [5.819778, 0.145456, 0.010565], [7.161497, 4.307193, 1.976659], [4.415696, -1.261335, 1.976659], [4.427694, 1.53175, 1.913948], [7.203137, -1.202052, 1.976659], [4.457336, 7.04664, 1.976659], [8.64434, 5.687841, 3.877863], [5.737937, 0.139104, 3.877863], [0.293453, 0.078549, 3.877863], [5.809416, 5.676916, 4.120707], [3.035048, 0.221508, 3.877863], [2.718001, -0.729634, 13.952845], [7.693198, 6.004888, 13.952845], [4.427694, 1.53175, 14.19569], [3.925635, 5.348945, 13.952845], [6.137388, 3.793135, 13.952845], [4.712225, -0.371748, 12.051642], [6.906608, -2.091639, 12.051642], [3.567749, 7.343169, 12.051642], [5.809416, 5.676916, 11.988931], [2.524196, 1.24722, 12.051642], [3.863973, 5.403131, 10.085548], [6.083201, 3.731473, 10.085548], [2.772187, -0.667972, 10.085548], [7.75486, 5.950701, 10.085548], [4.427694, 1.53175, 10.085548], [5.809416, 5.676916, 8.182165], [8.051084, 4.010664, 8.119454], [4.712225, -0.371748, 8.119454], [6.906608, -2.091639, 8.119454], [3.567749, 7.343169, 8.119454], [7.693198, 6.004888, 6.21825], [4.427694, 1.53175, 5.975406], [3.925635, 5.348945, 6.21825], [6.137388, 3.793135, 6.21825], [2.718001, -0.729634, 6.21825]]}}, {"cell": "Σ5(100) twist boundary with one Li", "site": "in place of one Pd, 0.0 Å from site 3, with like sites only 2.72 Å apart, 12 neighbours at 2.67–2.86 Å and the next at 3.84", "energy_from_the_grain_eV": -0.037, "k_mesh": [4, 4, 2], "energy_eV": -691786.5491306683, "stress_GPa": [[2.4243, 0.0033, 0.0029], [0.0033, 2.443, -0.0561], [0.0029, -0.0561, 0.034]], "total_site_moment_bohr_magnetons": 0.0, "start_made_by": "relaxation in the learned potential PET-OMat", "start_angstrom": {"symbols": ["Pd", "Pd", "Pd", "Pd", "Pd", "Pd", "Pd", "Pd", "Pd", "Pd", "Pd", "Pd", "Pd", "Pd", "Pd", "Pd", "Pd", "Pd", "Pd", "Pd", "Pd", "Pd", "Pd", "Pd", "Pd", "Pd", "Pd", "Pd", "Pd", "Pd", "Pd", "Pd", "Pd", "Pd", "Pd", "Pd", "Pd", "Pd", "Pd", "Pd", "Pd", "Pd", "Pd", "Pd", "Pd", "Pd", "Pd", "Pd", "Pd", "Pd", "Pd", "Pd", "Pd", "Pd", "Pd", "Pd", "Pd", "Pd", "Pd", "Pd", "Pd", "Pd", "Pd", "Pd", "Pd", "Pd", "Pd", "Pd", "Pd", "Pd", "Pd", "Pd", "Pd", "Pd", "Pd", "Pd", "Pd", "Pd", "Pd", "Pd", "Li", "Pd", "Pd", "Pd", "Pd", "Pd", "Pd", "Pd", "Pd", "Pd", "Pd", "Pd", "Pd", "Pd", "Pd", "Pd", "Pd", "Pd", "Pd", "Pd"], "cell": [[8.290332, -2.763444, 0.0], [2.763444, 8.290332, 0.0], [0.0, 0.0, 20.149965]], "positions": [[8.566611, 3.000264, 16.281353], [3.119588, 2.940753, 16.294927], [2.981949, 5.681875, 16.289356], [0.298751, 0.092724, 16.29043], [8.581389, 0.159972, 16.054196], [9.957626, 4.311604, 18.251714], [4.446945, 4.339844, 18.19382], [7.226951, 1.53736, 18.19226], [1.640999, 1.557196, 18.194435], [1.657842, 4.28273, 18.194755], [0.292254, 0.173927, 0.011329], [8.578333, 0.164698, 0.012391], [8.574116, 2.918746, 0.011176], [3.041546, 2.93175, 0.012284], [3.061822, 5.687239, 0.011097], [1.640633, 1.557157, 1.981707], [1.657641, 4.27941, 1.981634], [9.958778, 4.308424, 1.919308], [4.444794, 4.337637, 1.979731], [7.226661, 1.534203, 1.980494], [3.122776, 2.939337, 3.887574], [2.981512, 5.680181, 3.882863], [5.824549, 2.855077, 3.88347], [8.575727, 0.158237, 4.128176], [8.566139, 2.996488, 3.888606], [8.227826, 2.015932, 13.950674], [2.16964, 3.233766, 13.948493], [9.94815, 4.301949, 14.188862], [6.65986, -0.192541, 13.935437], [0.607884, 1.030335, 13.943651], [1.944735, 5.149514, 12.060617], [4.142313, 3.421054, 12.058319], [6.301279, 1.771809, 12.061938], [8.560171, 0.141746, 11.996759], [8.047914, 4.007402, 12.058168], [6.604953, -0.138589, 10.110614], [0.554682, 0.960886, 10.10162], [8.289375, 2.077709, 10.102679], [2.233714, 3.173541, 10.103839], [9.945213, 4.289672, 10.099971], [8.577858, 0.14133, 8.193459], [2.528341, 1.236478, 8.137486], [1.944768, 5.14626, 8.134332], [4.141128, 3.434166, 8.132574], [6.3234, 1.800276, 8.138321], [2.164834, 3.231319, 6.22977], [9.950187, 4.292602, 5.985937], [6.683731, -0.188177, 6.227216], [0.606059, 1.02546, 6.233068], [8.2388, 2.024984, 6.226514], [3.040816, 0.23502, 16.283559], [8.65216, 5.712578, 16.275933], [5.747971, 0.159616, 16.286278], [5.822363, 2.859822, 16.289418], [5.820409, 5.690477, 16.036458], [4.433482, 1.544236, 18.255388], [7.207396, -1.186648, 18.193793], [4.464654, 7.060718, 18.191539], [7.169304, 4.32458, 18.188082], [4.422334, -1.247117, 18.18888], [5.820288, 2.938524, 0.01145], [5.816441, 5.691079, 0.011934], [3.047421, 0.152887, 0.011762], [8.567923, 5.695685, 0.011514], [5.825145, 0.15992, 0.011759], [7.168282, 4.320791, 1.982151], [4.421212, -1.248133, 1.981763], [4.432127, 1.544939, 1.918774], [7.208139, -1.189506, 1.980235], [4.462566, 7.060525, 1.980044], [8.649478, 5.703787, 3.888267], [5.745397, 0.154108, 3.882279], [0.297693, 0.09028, 3.884664], [5.811951, 5.685885, 4.128057], [3.039478, 0.232616, 3.886715], [2.735019, -0.723211, 13.939477], [7.683957, 6.012481, 13.925882], [4.428375, 1.527074, 14.191341], [3.932515, 5.350439, 13.948309], [6.134359, 3.786653, 13.937701], [4.689929, -0.376235, 12.068687], [6.886075, -2.085296, 12.052025], [3.57562, 7.33914, 12.059296], [5.821441, 5.690881, 11.991937], [2.547728, 1.22226, 12.061256], [3.86458, 5.403107, 10.101058], [6.078691, 3.717757, 10.106847], [2.78326, -0.671891, 10.108774], [7.747178, 5.957051, 10.11017], [4.427375, 1.501547, 10.115012], [5.808305, 5.674563, 8.200388], [8.044826, 3.993451, 8.131182], [4.707312, -0.381045, 8.131794], [6.895277, -2.095478, 8.138548], [3.556418, 7.337047, 8.1274], [7.686835, 5.992698, 6.230613], [4.427055, 1.5287, 5.984561], [3.92111, 5.343227, 6.22706], [6.130511, 3.785519, 6.233932], [2.713537, -0.73313, 6.225817]]}, "relaxed_by_dft_angstrom": {"symbols": ["Pd", "Pd", "Pd", "Pd", "Pd", "Pd", "Pd", "Pd", "Pd", "Pd", "Pd", "Pd", "Pd", "Pd", "Pd", "Pd", "Pd", "Pd", "Pd", "Pd", "Pd", "Pd", "Pd", "Pd", "Pd", "Pd", "Pd", "Pd", "Pd", "Pd", "Pd", "Pd", "Pd", "Pd", "Pd", "Pd", "Pd", "Pd", "Pd", "Pd", "Pd", "Pd", "Pd", "Pd", "Pd", "Pd", "Pd", "Pd", "Pd", "Pd", "Pd", "Pd", "Pd", "Pd", "Pd", "Pd", "Pd", "Pd", "Pd", "Pd", "Pd", "Pd", "Pd", "Pd", "Pd", "Pd", "Pd", "Pd", "Pd", "Pd", "Pd", "Pd", "Pd", "Pd", "Pd", "Pd", "Pd", "Pd", "Pd", "Pd", "Li", "Pd", "Pd", "Pd", "Pd", "Pd", "Pd", "Pd", "Pd", "Pd", "Pd", "Pd", "Pd", "Pd", "Pd", "Pd", "Pd", "Pd", "Pd", "Pd"], "cell": [[8.290332, -2.763444, 0.0], [2.763444, 8.290332, 0.0], [0.0, 0.0, 20.149965]], "positions": [[8.566611, 3.000264, 16.281353], [3.119588, 2.940753, 16.294927], [2.981949, 5.681875, 16.289356], [0.298751, 0.092724, 16.29043], [8.581389, 0.159972, 16.054196], [9.957626, 4.311604, 18.251714], [4.446945, 4.339844, 18.19382], [7.226951, 1.53736, 18.19226], [1.640999, 1.557196, 18.194435], [1.657842, 4.28273, 18.194755], [0.292254, 0.173927, 0.011329], [8.578333, 0.164698, 0.012391], [8.574116, 2.918746, 0.011176], [3.041546, 2.93175, 0.012284], [3.061822, 5.687239, 0.011097], [1.640633, 1.557157, 1.981707], [1.657641, 4.27941, 1.981634], [9.958778, 4.308424, 1.919308], [4.444794, 4.337637, 1.979731], [7.226661, 1.534203, 1.980494], [3.122776, 2.939337, 3.887574], [2.981512, 5.680181, 3.882863], [5.824549, 2.855077, 3.88347], [8.575727, 0.158237, 4.128176], [8.566139, 2.996488, 3.888606], [8.227826, 2.015932, 13.950674], [2.16964, 3.233766, 13.948493], [9.94815, 4.301949, 14.188862], [6.65986, -0.192541, 13.935437], [0.607884, 1.030335, 13.943651], [1.944735, 5.149514, 12.060617], [4.142313, 3.421054, 12.058319], [6.301279, 1.771809, 12.061938], [8.560171, 0.141746, 11.996759], [8.047914, 4.007402, 12.058168], [6.604953, -0.138589, 10.110614], [0.554682, 0.960886, 10.10162], [8.289375, 2.077709, 10.102679], [2.233714, 3.173541, 10.103839], [9.945213, 4.289672, 10.099971], [8.577858, 0.14133, 8.193459], [2.528341, 1.236478, 8.137486], [1.944768, 5.14626, 8.134332], [4.141128, 3.434166, 8.132574], [6.3234, 1.800276, 8.138321], [2.164834, 3.231319, 6.22977], [9.950187, 4.292602, 5.985937], [6.683731, -0.188177, 6.227216], [0.606059, 1.02546, 6.233068], [8.2388, 2.024984, 6.226514], [3.040816, 0.23502, 16.283559], [8.65216, 5.712578, 16.275933], [5.747971, 0.159616, 16.286278], [5.822363, 2.859822, 16.289418], [5.820409, 5.690477, 16.036458], [4.433482, 1.544236, 18.255388], [7.207396, -1.186648, 18.193793], [4.464654, 7.060718, 18.191539], [7.169304, 4.32458, 18.188082], [4.422334, -1.247117, 18.18888], [5.820288, 2.938524, 0.01145], [5.816441, 5.691079, 0.011934], [3.047421, 0.152887, 0.011762], [8.567923, 5.695685, 0.011514], [5.825145, 0.15992, 0.011759], [7.168282, 4.320791, 1.982151], [4.421212, -1.248133, 1.981763], [4.432127, 1.544939, 1.918774], [7.208139, -1.189506, 1.980235], [4.462566, 7.060525, 1.980044], [8.649478, 5.703787, 3.888267], [5.745397, 0.154108, 3.882279], [0.297693, 0.09028, 3.884664], [5.811951, 5.685885, 4.128057], [3.039478, 0.232616, 3.886715], [2.735019, -0.723211, 13.939477], [7.683957, 6.012481, 13.925882], [4.428375, 1.527074, 14.191341], [3.932515, 5.350439, 13.948309], [6.134359, 3.786653, 13.937701], [4.689929, -0.376235, 12.068687], [6.886075, -2.085296, 12.052025], [3.57562, 7.33914, 12.059296], [5.821441, 5.690881, 11.991937], [2.547728, 1.22226, 12.061256], [3.86458, 5.403107, 10.101058], [6.078691, 3.717757, 10.106847], [2.78326, -0.671891, 10.108774], [7.747178, 5.957051, 10.11017], [4.427375, 1.501547, 10.115012], [5.808305, 5.674563, 8.200388], [8.044826, 3.993451, 8.131182], [4.707312, -0.381045, 8.131794], [6.895277, -2.095478, 8.138548], [3.556418, 7.337047, 8.1274], [7.686835, 5.992698, 6.230613], [4.427055, 1.5287, 5.984561], [3.92111, 5.343227, 6.22706], [6.130511, 3.785519, 6.233932], [2.713537, -0.73313, 6.225817]]}}, {"cell": "Σ5(100) twist boundary with one Li", "site": "in place of one Pd, 0.0 Å from site 1, with like sites only 2.55 Å apart, 10 neighbours at 2.47–2.86 Å and the next at 3.48", "energy_from_the_grain_eV": 0.064, "k_mesh": [4, 4, 2], "energy_eV": -691786.4476694654, "stress_GPa": [[2.4332, 0.0041, 0.0978], [0.0041, 2.3944, -0.0197], [0.0978, -0.0197, 0.067]], "total_site_moment_bohr_magnetons": 0.0, "start_made_by": "relaxation in the learned potential PET-OMat", "start_angstrom": {"symbols": ["Pd", "Pd", "Pd", "Pd", "Pd", "Pd", "Pd", "Pd", "Pd", "Pd", "Pd", "Pd", "Pd", "Pd", "Pd", "Pd", "Pd", "Pd", "Pd", "Pd", "Pd", "Pd", "Pd", "Pd", "Pd", "Pd", "Pd", "Pd", "Pd", "Pd", "Pd", "Pd", "Pd", "Pd", "Pd", "Pd", "Pd", "Pd", "Pd", "Pd", "Pd", "Pd", "Pd", "Pd", "Pd", "Pd", "Pd", "Pd", "Pd", "Pd", "Pd", "Li", "Pd", "Pd", "Pd", "Pd", "Pd", "Pd", "Pd", "Pd", "Pd", "Pd", "Pd", "Pd", "Pd", "Pd", "Pd", "Pd", "Pd", "Pd", "Pd", "Pd", "Pd", "Pd", "Pd", "Pd", "Pd", "Pd", "Pd", "Pd", "Pd", "Pd", "Pd", "Pd", "Pd", "Pd", "Pd", "Pd", "Pd", "Pd", "Pd", "Pd", "Pd", "Pd", "Pd", "Pd", "Pd", "Pd", "Pd", "Pd"], "cell": [[8.290332, -2.763444, 0.0], [2.763444, 8.290332, 0.0], [0.0, 0.0, 20.149965]], "positions": [[8.54955, 3.022191, 16.289887], [3.105863, 2.934751, 16.305151], [2.954668, 5.672911, 16.295592], [0.256386, 0.068746, 16.300929], [8.550023, 0.128195, 16.052644], [9.927272, 4.31598, 18.236481], [4.433803, 4.335608, 18.198947], [7.210843, 1.530212, 18.181735], [1.601676, 1.55257, 18.186455], [1.637162, 4.281746, 18.191473], [0.261552, 0.172657, -0.001903], [8.557266, 0.165221, 0.007766], [8.556527, 2.920256, -0.000544], [3.019337, 2.926963, 0.005755], [3.049825, 5.681428, 0.010983], [1.617989, 1.555602, 1.974429], [1.640942, 4.279967, 1.975537], [9.943905, 4.305605, 1.912892], [4.431162, 4.333592, 1.973823], [7.208937, 1.528705, 1.972998], [3.107178, 2.934725, 3.877221], [2.968375, 5.674589, 3.879692], [5.807452, 2.85205, 3.874493], [8.56642, 0.158407, 4.121681], [8.5502, 2.994608, 3.882535], [8.267641, 2.03043, 13.96556], [2.178322, 3.235407, 13.958998], [9.950321, 4.301433, 14.220893], [6.706844, -0.182485, 13.972183], [0.633393, 1.015572, 13.9698], [1.963385, 5.149835, 12.061192], [4.163212, 3.433914, 12.065356], [6.349293, 1.814717, 12.067084], [8.586186, 0.140074, 12.002122], [8.068851, 4.015817, 12.068209], [6.641545, -0.129631, 10.098598], [0.570608, 0.9607, 10.098727], [8.312483, 2.091636, 10.097908], [2.242463, 3.180807, 10.097902], [9.968074, 4.293436, 10.097798], [8.583751, 0.145297, 8.192106], [2.536634, 1.242858, 8.130104], [1.962196, 5.151751, 8.130394], [4.155705, 3.431626, 8.127666], [6.343289, 1.813197, 8.127556], [2.175412, 3.237989, 6.226646], [9.960129, 4.295617, 5.98025], [6.696878, -0.178141, 6.220706], [0.621345, 1.028861, 6.2217], [8.258464, 2.032441, 6.22579], [3.023524, 0.233966, 16.289222], [8.637077, 5.703876, 16.322989], [5.710207, 0.167258, 16.293366], [5.811071, 2.879167, 16.303663], [5.810661, 5.689905, 16.053716], [4.410243, 1.534028, 18.257103], [7.16045, -1.208512, 18.156534], [4.444727, 7.056998, 18.190325], [7.161413, 4.336692, 18.175602], [4.409205, -1.263638, 18.164285], [5.800567, 2.925595, 0.011304], [5.805243, 5.688849, 0.003868], [3.018643, 0.15299, 0.010123], [8.547981, 5.692709, 0.000572], [5.805444, 0.146495, -0.003261], [7.153594, 4.31572, 1.974131], [4.403885, -1.251878, 1.976363], [4.413861, 1.535945, 1.911794], [7.187883, -1.19192, 1.9737], [4.445436, 7.057668, 1.973708], [8.635153, 5.697088, 3.879536], [5.73003, 0.147742, 3.881266], [0.280853, 0.089278, 3.877798], [5.803927, 5.684749, 4.122222], [3.022291, 0.232764, 3.880006], [2.756876, -0.747558, 13.956678], [7.747667, 5.994157, 14.032339], [4.44288, 1.540632, 14.205667], [3.937969, 5.345621, 13.967397], [6.17341, 3.804141, 13.968049], [4.736664, -0.384874, 12.072286], [6.918385, -2.098013, 12.076402], [3.583267, 7.336955, 12.068434], [5.828134, 5.67132, 12.004009], [2.545426, 1.238738, 12.064912], [3.87803, 5.400228, 10.095721], [6.098102, 3.729303, 10.096882], [2.789264, -0.674016, 10.098785], [7.77025, 5.947053, 10.094384], [4.444703, 1.526454, 10.099373], [5.819396, 5.67358, 8.188958], [8.062788, 4.007146, 8.128229], [4.725145, -0.374108, 8.127712], [6.919197, -2.094008, 8.125907], [3.57965, 7.340525, 8.126629], [7.70076, 6.002031, 6.226246], [4.432204, 1.533022, 5.979096], [3.932841, 5.347209, 6.220273], [6.148303, 3.789815, 6.220146], [2.729057, -0.729657, 6.222835]]}, "relaxed_by_dft_angstrom": {"symbols": ["Pd", "Pd", "Pd", "Pd", "Pd", "Pd", "Pd", "Pd", "Pd", "Pd", "Pd", "Pd", "Pd", "Pd", "Pd", "Pd", "Pd", "Pd", "Pd", "Pd", "Pd", "Pd", "Pd", "Pd", "Pd", "Pd", "Pd", "Pd", "Pd", "Pd", "Pd", "Pd", "Pd", "Pd", "Pd", "Pd", "Pd", "Pd", "Pd", "Pd", "Pd", "Pd", "Pd", "Pd", "Pd", "Pd", "Pd", "Pd", "Pd", "Pd", "Pd", "Li", "Pd", "Pd", "Pd", "Pd", "Pd", "Pd", "Pd", "Pd", "Pd", "Pd", "Pd", "Pd", "Pd", "Pd", "Pd", "Pd", "Pd", "Pd", "Pd", "Pd", "Pd", "Pd", "Pd", "Pd", "Pd", "Pd", "Pd", "Pd", "Pd", "Pd", "Pd", "Pd", "Pd", "Pd", "Pd", "Pd", "Pd", "Pd", "Pd", "Pd", "Pd", "Pd", "Pd", "Pd", "Pd", "Pd", "Pd", "Pd"], "cell": [[8.290332, -2.763444, 0.0], [2.763444, 8.290332, 0.0], [0.0, 0.0, 20.149965]], "positions": [[8.552009, 3.035055, 16.287247], [3.104944, 2.930686, 16.305403], [2.956768, 5.66675, 16.298021], [0.24885, 0.065085, 16.297887], [8.548718, 0.12301, 16.051256], [9.928592, 4.314623, 18.23709], [4.435055, 4.33366, 18.201313], [7.211269, 1.531647, 18.176318], [1.600266, 1.54976, 18.184039], [1.635495, 4.280703, 18.188306], [0.260635, 0.172689, -0.001359], [8.556243, 0.16681, 0.005216], [8.556882, 2.919921, -0.001529], [3.018324, 2.924334, 0.006585], [3.051355, 5.677368, 0.01216], [1.615333, 1.55584, 1.975527], [1.641705, 4.279975, 1.976306], [9.944284, 4.306267, 1.910429], [4.433611, 4.331332, 1.976919], [7.207978, 1.527715, 1.97297], [3.106292, 2.932501, 3.878449], [2.970493, 5.675411, 3.880792], [5.809525, 2.849667, 3.874862], [8.567527, 0.158856, 4.121931], [8.552901, 2.992938, 3.88139], [8.264673, 2.03421, 13.967396], [2.174296, 3.237358, 13.959735], [9.947157, 4.304334, 14.217886], [6.70827, -0.177396, 13.967511], [0.635349, 1.014949, 13.969542], [1.958126, 5.151319, 12.060086], [4.159992, 3.435574, 12.066704], [6.348542, 1.817368, 12.068286], [8.588151, 0.142836, 12.000738], [8.067457, 4.018455, 12.06901], [6.642451, -0.129917, 10.099703], [0.572748, 0.959763, 10.098404], [8.31066, 2.092637, 10.096987], [2.241955, 3.180596, 10.096088], [9.967429, 4.29451, 10.097821], [8.584266, 0.144309, 8.19052], [2.537601, 1.242081, 8.130349], [1.96051, 5.152226, 8.13014], [4.156717, 3.43183, 8.127731], [6.344997, 1.813683, 8.127534], [2.17658, 3.236267, 6.228072], [9.960693, 4.296503, 5.981002], [6.697347, -0.179042, 6.220547], [0.622845, 1.025875, 6.221601], [8.260044, 2.033133, 6.225881], [3.023313, 0.230891, 16.29026], [8.634875, 5.70544, 16.331565], [5.712139, 0.164959, 16.291238], [5.811803, 2.886257, 16.304898], [5.810311, 5.692547, 16.051033], [4.411601, 1.534832, 18.256294], [7.159362, -1.209992, 18.150658], [4.441516, 7.055208, 18.190347], [7.162214, 4.339724, 18.175838], [4.405878, -1.261509, 18.162221], [5.802056, 2.923206, 0.011918], [5.805568, 5.6882, 0.005749], [3.01562, 0.151746, 0.010055], [8.547759, 5.694854, -0.005594], [5.80421, 0.146173, -0.006526], [7.155972, 4.315215, 1.972382], [4.402462, -1.252693, 1.976489], [4.411102, 1.533226, 1.914172], [7.185212, -1.19091, 1.971302], [4.444702, 7.056154, 1.97599], [8.633616, 5.69366, 3.878293], [5.729087, 0.144936, 3.881919], [0.276747, 0.092371, 3.876531], [5.806992, 5.681415, 4.12286], [3.018712, 0.230499, 3.881311], [2.765828, -0.748898, 13.954274], [7.765232, 5.985665, 14.041847], [4.442067, 1.540958, 14.207552], [3.93032, 5.353747, 13.965322], [6.163601, 3.808426, 13.965151], [4.738456, -0.383811, 12.076339], [6.921948, -2.096517, 12.076101], [3.584948, 7.336769, 12.069635], [5.82971, 5.673159, 12.007364], [2.545775, 1.238976, 12.066215], [3.876641, 5.399848, 10.096243], [6.097522, 3.73233, 10.098459], [2.790042, -0.674107, 10.099776], [7.770867, 5.950226, 10.095585], [4.446569, 1.527776, 10.099264], [5.819965, 5.674455, 8.189025], [8.061873, 4.008919, 8.128619], [4.726529, -0.37386, 8.12829], [6.920797, -2.093899, 8.125916], [3.580177, 7.339386, 8.127023], [7.702746, 6.000317, 6.226462], [4.433219, 1.531523, 5.980058], [3.932458, 5.348229, 6.221611], [6.147358, 3.788567, 6.220644], [2.733087, -0.730986, 6.224403]]}}, {"cell": "Σ5(100) twist boundary with one Li", "site": "in place of one Pd, 0.0 Å from site 4, 12 neighbours at 2.70–2.76 Å and the next at 3.80", "energy_from_the_grain_eV": 0.113, "k_mesh": [4, 4, 2], "energy_eV": -691786.3996464921, "stress_GPa": [[2.4363, 0.0, -0.0], [0.0, 2.4363, 0.0], [-0.0, 0.0, -0.0181]], "total_site_moment_bohr_magnetons": 0.0, "start_made_by": "relaxation in the learned potential PET-OMat", "start_angstrom": {"symbols": ["Pd", "Pd", "Pd", "Pd", "Pd", "Pd", "Pd", "Pd", "Pd", "Pd", "Pd", "Pd", "Pd", "Pd", "Pd", "Pd", "Pd", "Pd", "Pd", "Pd", "Pd", "Pd", "Pd", "Pd", "Pd", "Pd", "Pd", "Pd", "Pd", "Pd", "Pd", "Pd", "Pd", "Pd", "Pd", "Pd", "Pd", "Pd", "Pd", "Pd", "Pd", "Pd", "Pd", "Pd", "Pd", "Pd", "Pd", "Pd", "Pd", "Pd", "Pd", "Pd", "Pd", "Pd", "Pd", "Li", "Pd", "Pd", "Pd", "Pd", "Pd", "Pd", "Pd", "Pd", "Pd", "Pd", "Pd", "Pd", "Pd", "Pd", "Pd", "Pd", "Pd", "Pd", "Pd", "Pd", "Pd", "Pd", "Pd", "Pd", "Pd", "Pd", "Pd", "Pd", "Pd", "Pd", "Pd", "Pd", "Pd", "Pd", "Pd", "Pd", "Pd", "Pd", "Pd", "Pd", "Pd", "Pd", "Pd", "Pd"], "cell": [[8.290332, -2.763444, 0.0], [2.763444, 8.290332, 0.0], [0.0, 0.0, 20.149965]], "positions": [[8.557828, 2.986394, 16.309048], [3.125511, 2.926169, 16.320203], [2.977236, 5.664636, 16.309048], [0.298995, 0.084044, 16.309048], [8.573577, 0.153497, 16.068941], [9.955299, 4.298663, 18.264786], [4.437806, 4.297291, 18.200786], [7.190483, 1.525825, 18.200786], [1.66634, 1.544613, 18.200786], [1.653177, 4.263163, 18.198809], [0.301686, 0.159597, 0.007208], [8.573577, 0.153497, 0.00408], [8.555136, 2.910841, 0.007208], [3.048746, 2.901901, -0.011466], [3.052788, 5.661944, 0.007208], [1.647316, 1.543109, 1.965891], [1.641817, 4.268795, 1.976948], [9.955299, 4.298663, 1.907879], [4.436302, 4.316314, 1.965891], [7.209507, 1.527329, 1.965891], [3.114807, 2.925855, 3.878032], [2.97192, 5.664131, 3.875587], [5.819047, 2.848824, 3.878032], [8.573577, 0.153497, 4.116981], [8.557324, 2.99171, 3.875587], [8.24793, 2.039026, 13.964206], [2.168183, 3.237679, 13.964457], [9.955299, 4.298663, 14.210789], [6.68864, -0.167241, 13.964457], [0.608893, 1.031412, 13.964206], [1.948849, 5.157005, 12.062564], [4.142893, 3.437907, 12.062629], [6.331099, 1.820738, 12.062629], [8.573577, 0.153497, 11.998784], [8.050197, 4.014782, 12.062564], [6.628809, -0.119675, 10.093352], [0.557173, 0.970721, 10.09338], [8.299649, 2.099717, 10.09338], [2.228014, 3.190112, 10.093352], [9.955299, 4.298663, 10.094161], [8.573577, 0.153497, 8.187009], [2.524482, 1.249743, 8.124499], [1.949271, 5.158745, 8.124144], [4.142936, 3.439149, 8.124499], [6.332341, 1.820695, 8.124499], [2.166404, 3.243863, 6.220932], [9.955299, 4.298663, 5.976925], [6.690419, -0.173425, 6.220932], [0.610614, 1.032043, 6.218822], [8.246208, 2.038396, 6.218822], [3.037462, 0.232319, 16.320203], [8.643031, 5.696134, 16.309048], [5.731312, 0.144269, 16.320203], [5.819361, 2.838119, 16.320203], [5.810133, 5.680385, 16.068941], [4.428411, 1.535219, 18.261806], [7.203646, -1.192725, 18.198809], [4.463911, 7.050316, 18.198809], [7.156356, 4.310454, 18.198809], [4.419017, -1.226853, 18.200786], [5.795094, 2.914885, -0.011466], [5.810133, 5.680385, 0.00408], [3.061729, 0.155553, -0.011466], [8.567478, 5.698826, 0.007208], [5.808076, 0.168537, -0.011466], [7.161987, 4.321814, 1.976948], [4.420521, -1.245876, 1.965891], [4.428411, 1.535219, 1.912203], [7.215006, -1.198357, 1.976948], [4.45828, 7.038957, 1.976948], [8.648347, 5.696639, 3.875587], [5.742016, 0.144583, 3.878032], [0.299499, 0.078728, 3.875587], [5.810133, 5.680385, 4.116981], [3.037776, 0.221615, 3.878032], [2.725951, -0.725009, 13.964457], [7.695662, 6.006033, 13.964206], [4.428411, 1.535219, 14.226749], [3.924605, 5.354737, 13.964206], [6.130872, 3.795447, 13.964457], [4.71393, -0.367469, 12.062629], [6.907974, -2.086566, 12.062564], [3.57007, 7.345989, 12.062564], [5.810133, 5.680385, 11.998784], [2.525724, 1.2497, 12.062629], [3.863914, 5.406456, 10.09338], [6.083305, 3.735616, 10.093352], [2.773517, -0.665178, 10.093352], [7.756353, 5.954313, 10.09338], [4.428411, 1.535219, 10.092495], [5.810133, 5.680385, 8.187009], [8.051938, 4.01436, 8.124144], [4.713887, -0.36871, 8.124499], [6.907552, -2.088307, 8.124144], [3.568329, 7.346411, 8.124144], [7.695032, 6.007754, 6.218822], [4.428411, 1.535219, 5.979682], [3.925235, 5.353016, 6.218822], [6.137056, 3.797226, 6.220932], [2.719767, -0.726788, 6.220932]]}, "relaxed_by_dft_angstrom": {"symbols": ["Pd", "Pd", "Pd", "Pd", "Pd", "Pd", "Pd", "Pd", "Pd", "Pd", "Pd", "Pd", "Pd", "Pd", "Pd", "Pd", "Pd", "Pd", "Pd", "Pd", "Pd", "Pd", "Pd", "Pd", "Pd", "Pd", "Pd", "Pd", "Pd", "Pd", "Pd", "Pd", "Pd", "Pd", "Pd", "Pd", "Pd", "Pd", "Pd", "Pd", "Pd", "Pd", "Pd", "Pd", "Pd", "Pd", "Pd", "Pd", "Pd", "Pd", "Pd", "Pd", "Pd", "Pd", "Pd", "Li", "Pd", "Pd", "Pd", "Pd", "Pd", "Pd", "Pd", "Pd", "Pd", "Pd", "Pd", "Pd", "Pd", "Pd", "Pd", "Pd", "Pd", "Pd", "Pd", "Pd", "Pd", "Pd", "Pd", "Pd", "Pd", "Pd", "Pd", "Pd", "Pd", "Pd", "Pd", "Pd", "Pd", "Pd", "Pd", "Pd", "Pd", "Pd", "Pd", "Pd", "Pd", "Pd", "Pd", "Pd"], "cell": [[8.290332, -2.763444, 0.0], [2.763444, 8.290332, 0.0], [0.0, 0.0, 20.149965]], "positions": [[8.558473, 2.98554, 16.313409], [3.120914, 2.922578, 16.319761], [2.978091, 5.66528, 16.313409], [0.29835, 0.084898, 16.313409], [8.573577, 0.153497, 16.068751], [9.955299, 4.298663, 18.266485], [4.435156, 4.290686, 18.200856], [7.183878, 1.528474, 18.200856], [1.672944, 1.541964, 18.200856], [1.650788, 4.26194, 18.198782], [0.304746, 0.158417, 0.006614], [8.573577, 0.153497, 0.002244], [8.552077, 2.912021, 0.006614], [3.048842, 2.899892, -0.012295], [3.051609, 5.658885, 0.006614], [1.649896, 1.541122, 1.964043], [1.637303, 4.269423, 1.97811], [9.955299, 4.298663, 1.909914], [4.434314, 4.313735, 1.964043], [7.206927, 1.529316, 1.964043], [3.110521, 2.921912, 3.877168], [2.971137, 5.661835, 3.877309], [5.815105, 2.853109, 3.877168], [8.573577, 0.153497, 4.116796], [8.555028, 2.992493, 3.877309], [8.250316, 2.038445, 13.966303], [2.174009, 3.234176, 13.961702], [9.955299, 4.298663, 14.211473], [6.682814, -0.163738, 13.961702], [0.606507, 1.031993, 13.966303], [1.948616, 5.157669, 12.064625], [4.143126, 3.439189, 12.05937], [6.332381, 1.820504, 12.05937], [8.573577, 0.153497, 11.9998], [8.050861, 4.015015, 12.064625], [6.630029, -0.120968, 10.093451], [0.556738, 0.970152, 10.093745], [8.300085, 2.100286, 10.093745], [2.226794, 3.191406, 10.093451], [9.955299, 4.298663, 10.094764], [8.573577, 0.153497, 8.185776], [2.523962, 1.250264, 8.125256], [1.94896, 5.158587, 8.124085], [4.143456, 3.439668, 8.125256], [6.33286, 1.820174, 8.125256], [2.168084, 3.243361, 6.221299], [9.955299, 4.298663, 5.977954], [6.688738, -0.172923, 6.221299], [0.609698, 1.031953, 6.220156], [8.247125, 2.038485, 6.220156], [3.041052, 0.227722, 16.319761], [8.642176, 5.69549, 16.313409], [5.735909, 0.14786, 16.319761], [5.815771, 2.842717, 16.319761], [5.810133, 5.680385, 16.068751], [4.428411, 1.535219, 18.261457], [7.206035, -1.191502, 18.198782], [4.465134, 7.047927, 18.198782], [7.155133, 4.312843, 18.198782], [4.421667, -1.220248, 18.200856], [5.793084, 2.914788, -0.012295], [5.810133, 5.680385, 0.002244], [3.063738, 0.15565, -0.012295], [8.568658, 5.701885, 0.006614], [5.80798, 0.170546, -0.012295], [7.162615, 4.326328, 1.97811], [4.422508, -1.243296, 1.964043], [4.428411, 1.535219, 1.910354], [7.21952, -1.198985, 1.97811], [4.457652, 7.034442, 1.97811], [8.649129, 5.698935, 3.877309], [5.746301, 0.148526, 3.877168], [0.301795, 0.077945, 3.877309], [5.810133, 5.680385, 4.116796], [3.041718, 0.217329, 3.877168], [2.729455, -0.719184, 13.961702], [7.695082, 6.003646, 13.966303], [4.428411, 1.535219, 14.213431], [3.925185, 5.357124, 13.966303], [6.127368, 3.789622, 13.961702], [4.713697, -0.368751, 12.05937], [6.908207, -2.08723, 12.064625], [3.569406, 7.345755, 12.064625], [5.810133, 5.680385, 11.9998], [2.524442, 1.249934, 12.05937], [3.863344, 5.406892, 10.093745], [6.084598, 3.736836, 10.093451], [2.772225, -0.666398, 10.093451], [7.756923, 5.953878, 10.093745], [4.428411, 1.535219, 10.090412], [5.810133, 5.680385, 8.185776], [8.05178, 4.014671, 8.124085], [4.713366, -0.36923, 8.125256], [6.907863, -2.088149, 8.124085], [3.568487, 7.3461, 8.124085], [7.695122, 6.006838, 6.220156], [4.428411, 1.535219, 5.981214], [3.925145, 5.353932, 6.220156], [6.136554, 3.795546, 6.221299], [2.720269, -0.725108, 6.221299]]}}, {"cell": "Σ5(100) twist boundary with one Li", "site": "interstitial, with like sites only 2.66 Å apart, 10 neighbours at 2.32–2.97 Å and the next at 4.06", "energy_from_the_grain_eV": 0.464, "k_mesh": [4, 4, 2], "energy_eV": -698771.7721787831, "stress_GPa": [[1.1545, -0.0094, 0.4638], [-0.0094, 1.1295, -0.1546], [0.4638, -0.1546, -0.9307]], "total_site_moment_bohr_magnetons": 0.0, "start_made_by": "relaxation in the learned potential PET-OMat", "start_angstrom": {"symbols": ["Pd", "Pd", "Pd", "Pd", "Pd", "Pd", "Pd", "Pd", "Pd", "Pd", "Pd", "Pd", "Pd", "Pd", "Pd", "Pd", "Pd", "Pd", "Pd", "Pd", "Pd", "Pd", "Pd", "Pd", "Pd", "Pd", "Pd", "Pd", "Pd", "Pd", "Pd", "Pd", "Pd", "Pd", "Pd", "Pd", "Pd", "Pd", "Pd", "Pd", "Pd", "Pd", "Pd", "Pd", "Pd", "Pd", "Pd", "Pd", "Pd", "Pd", "Pd", "Pd", "Pd", "Pd", "Pd", "Pd", "Pd", "Pd", "Pd", "Pd", "Pd", "Pd", "Pd", "Pd", "Pd", "Pd", "Pd", "Pd", "Pd", "Pd", "Pd", "Pd", "Pd", "Pd", "Pd", "Pd", "Pd", "Pd", "Pd", "Pd", "Pd", "Pd", "Pd", "Pd", "Pd", "Pd", "Pd", "Pd", "Pd", "Pd", "Pd", "Pd", "Pd", "Pd", "Pd", "Pd", "Pd", "Pd", "Pd", "Pd", "Li"], "cell": [[8.290332, -2.763444, 0.0], [2.763444, 8.290332, 0.0], [0.0, 0.0, 20.149965]], "positions": [[8.345532, 3.153782, 16.219863], [2.805864, 3.027977, 16.357241], [2.788339, 5.726403, 16.247487], [-0.043779, 0.17423, 16.285341], [8.444121, 0.168767, 16.11525], [9.709554, 4.376175, 18.265513], [4.140629, 4.44392, 18.265814], [6.932429, 1.612026, 18.088933], [1.376459, 1.613762, 18.234229], [1.360191, 4.389658, 18.198569], [0.023499, 0.248095, 0.025004], [8.29887, 0.257949, -0.000424], [8.2942, 2.984992, 0.002324], [2.76885, 3.004571, 0.018615], [2.782678, 5.774545, 0.03248], [1.388672, 1.617954, 1.959007], [1.379884, 4.378715, 1.975997], [9.708097, 4.364217, 1.929655], [4.182349, 4.412535, 1.954074], [6.96417, 1.611296, 1.99791], [2.855815, 3.010619, 3.815085], [2.779031, 5.713728, 3.918475], [5.518903, 2.937596, 3.872608], [8.410748, 0.224972, 4.047196], [8.288384, 3.107183, 3.946488], [8.725942, 1.982736, 13.910713], [2.469576, 3.140072, 13.875108], [10.186157, 4.291444, 14.087875], [6.917658, -0.415333, 13.991919], [0.952785, 0.934588, 14.018124], [2.25133, 5.073686, 11.966535], [4.443125, 3.362013, 12.03378], [6.609086, 1.719807, 12.143416], [8.81757, 0.051901, 11.997042], [8.291315, 3.913247, 12.009672], [6.883097, -0.194765, 10.083585], [0.811367, 0.888873, 10.057225], [8.541516, 1.993803, 10.082685], [2.485144, 3.099139, 10.063768], [10.215984, 4.215717, 10.052086], [8.794622, 0.064722, 8.158112], [2.757317, 1.161739, 8.123375], [2.199123, 5.07361, 8.128308], [4.420804, 3.365075, 8.106385], [6.583256, 1.738267, 8.084472], [2.419201, 3.156157, 6.267297], [10.119353, 4.25843, 6.038271], [6.864019, -0.25227, 6.163862], [0.891515, 0.968798, 6.138363], [8.53525, 1.932147, 6.209774], [2.696006, 0.353513, 16.214225], [8.344526, 5.759996, 16.354358], [5.404488, 0.089056, 16.24043], [5.396703, 3.092483, 16.321635], [5.613755, 5.815578, 16.144473], [4.164898, 1.602792, 18.235307], [6.929524, -1.106595, 18.207063], [4.179346, 7.1567, 18.194446], [6.90271, 4.376115, 18.222677], [4.121516, -1.156937, 18.2362], [5.550883, 2.990681, -0.000302], [5.544457, 5.772892, 0.030297], [2.781712, 0.232091, 0.025158], [8.306059, 5.766506, 0.018786], [5.564477, 0.244775, -0.001202], [6.915757, 4.369634, 1.954876], [4.155711, -1.148397, 1.975222], [4.190949, 1.599279, 1.924271], [6.947979, -1.10468, 1.953842], [4.203231, 7.140415, 2.006562], [8.381949, 5.774599, 3.815011], [5.545237, 0.187323, 3.91852], [-0.00829, 0.176529, 3.874303], [5.64739, 5.749085, 4.044112], [2.765548, 0.34412, 3.944019], [3.037043, -0.852711, 13.947007], [7.96819, 5.885441, 13.87799], [4.533777, 1.472214, 14.117098], [4.102653, 5.288299, 13.984861], [6.403657, 3.801074, 14.012485], [4.980237, -0.456833, 12.025286], [7.196439, -2.181912, 11.996149], [3.848025, 7.267141, 12.037903], [6.045876, 5.597401, 11.966836], [2.764572, 1.151058, 11.99812], [4.136066, 5.323416, 10.049903], [6.343448, 3.635243, 10.080059], [3.02754, -0.753252, 10.057379], [8.00287, 5.867568, 10.063597], [4.703488, 1.45641, 10.082807], [6.039867, 5.58696, 8.152728], [8.276989, 3.91589, 8.127506], [4.966622, -0.444227, 8.12854], [7.174207, -2.154563, 8.10716], [3.819146, 7.268443, 8.07582], [7.947013, 5.919577, 6.267371], [4.594199, 1.497155, 6.035188], [4.102495, 5.272574, 6.163908], [6.421416, 3.729506, 6.135894], [3.010032, -0.829579, 6.208079], [6.769846, 1.66318, 15.116174]]}, "relaxed_by_dft_angstrom": {"symbols": ["Pd", "Pd", "Pd", "Pd", "Pd", "Pd", "Pd", "Pd", "Pd", "Pd", "Pd", "Pd", "Pd", "Pd", "Pd", "Pd", "Pd", "Pd", "Pd", "Pd", "Pd", "Pd", "Pd", "Pd", "Pd", "Pd", "Pd", "Pd", "Pd", "Pd", "Pd", "Pd", "Pd", "Pd", "Pd", "Pd", "Pd", "Pd", "Pd", "Pd", "Pd", "Pd", "Pd", "Pd", "Pd", "Pd", "Pd", "Pd", "Pd", "Pd", "Pd", "Pd", "Pd", "Pd", "Pd", "Pd", "Pd", "Pd", "Pd", "Pd", "Pd", "Pd", "Pd", "Pd", "Pd", "Pd", "Pd", "Pd", "Pd", "Pd", "Pd", "Pd", "Pd", "Pd", "Pd", "Pd", "Pd", "Pd", "Pd", "Pd", "Pd", "Pd", "Pd", "Pd", "Pd", "Pd", "Pd", "Pd", "Pd", "Pd", "Pd", "Pd", "Pd", "Pd", "Pd", "Pd", "Pd", "Pd", "Pd", "Pd", "Li"], "cell": [[8.290332, -2.763444, 0.0], [2.763444, 8.290332, 0.0], [0.0, 0.0, 20.149965]], "positions": [[8.338939, 3.144861, 16.225034], [2.79736, 3.026075, 16.362404], [2.786631, 5.7263, 16.246362], [-0.054346, 0.187594, 16.282071], [8.445451, 0.170142, 16.117706], [9.709917, 4.376794, 18.263798], [4.145228, 4.441383, 18.26359], [6.928112, 1.609789, 18.084762], [1.377345, 1.615104, 18.235839], [1.357442, 4.394263, 18.201327], [0.027304, 0.244828, 0.024429], [8.299902, 0.257584, 0.00103], [8.291821, 2.987094, 0.003265], [2.77292, 3.009289, 0.017023], [2.783984, 5.772548, 0.031605], [1.392549, 1.619068, 1.956984], [1.379798, 4.382343, 1.976099], [9.711483, 4.365057, 1.928694], [4.185623, 4.412224, 1.953256], [6.964236, 1.607556, 2.001763], [2.856094, 3.006602, 3.811733], [2.783286, 5.712577, 3.918572], [5.51381, 2.944652, 3.873022], [8.422393, 0.219445, 4.047481], [8.288938, 3.101887, 3.943241], [8.732141, 1.985702, 13.918106], [2.475239, 3.133449, 13.869944], [10.182887, 4.288856, 14.080426], [6.915919, -0.408592, 13.995584], [0.947991, 0.929509, 14.012991], [2.246129, 5.074416, 11.968758], [4.448086, 3.364048, 12.031021], [6.611198, 1.715427, 12.147586], [8.817009, 0.053184, 11.999202], [8.291698, 3.913737, 12.008148], [6.880666, -0.196009, 10.083437], [0.814458, 0.88987, 10.057222], [8.53601, 1.993275, 10.082934], [2.484719, 3.105356, 10.06536], [10.215219, 4.216182, 10.052703], [8.791892, 0.066583, 8.158531], [2.754884, 1.164957, 8.125398], [2.196318, 5.075326, 8.129127], [4.42305, 3.367926, 8.106284], [6.580958, 1.735315, 8.08062], [2.416568, 3.153111, 6.27065], [10.106787, 4.261098, 6.03903], [6.859309, -0.251618, 6.163651], [0.886192, 0.965302, 6.143513], [8.543557, 1.934736, 6.209361], [2.696794, 0.346575, 16.219357], [8.334848, 5.758529, 16.35996], [5.409924, 0.093406, 16.236764], [5.393522, 3.098575, 16.314242], [5.614818, 5.811546, 16.151922], [4.166117, 1.603481, 18.233146], [6.932798, -1.105651, 18.205706], [4.176346, 7.154047, 18.188347], [6.902698, 4.376737, 18.2242], [4.121782, -1.150646, 18.238731], [5.554971, 2.986955, -0.000551], [5.545347, 5.772806, 0.02968], [2.779838, 0.234743, 0.025161], [8.309825, 5.76989, 0.017337], [5.565675, 0.242321, -0.001054], [6.918344, 4.369606, 1.954216], [4.157117, -1.146797, 1.973286], [4.19425, 1.59913, 1.923851], [6.952923, -1.105035, 1.954997], [4.204321, 7.137158, 2.011177], [8.383796, 5.769892, 3.811989], [5.549395, 0.18502, 3.918732], [-0.01134, 0.184201, 3.875104], [5.659043, 5.743679, 4.043353], [2.767709, 0.338129, 3.93887], [3.053515, -0.848359, 13.950277], [7.975053, 5.878461, 13.872388], [4.533539, 1.474113, 14.114642], [4.103957, 5.287191, 13.985986], [6.403579, 3.789981, 14.007314], [4.978185, -0.454113, 12.026642], [7.200001, -2.176719, 11.993617], [3.848833, 7.263218, 12.044001], [6.045957, 5.598114, 11.96855], [2.764668, 1.152663, 11.996509], [4.133823, 5.322601, 10.050778], [6.346614, 3.635496, 10.079118], [3.022535, -0.753582, 10.057954], [8.001887, 5.872536, 10.065046], [4.702442, 1.456737, 10.081353], [6.037662, 5.589664, 8.153689], [8.274902, 3.91742, 8.128167], [4.962454, -0.441546, 8.127386], [7.174043, -2.152439, 8.109097], [3.816319, 7.266492, 8.071206], [7.942712, 5.91692, 6.270394], [4.581567, 1.49972, 6.034902], [4.098399, 5.274205, 6.163811], [6.417796, 3.725601, 6.139142], [3.017074, -0.825271, 6.207279], [6.76835, 1.658693, 15.116174]]}}], "run_times": ["r²SCAN equation of state in the DFT code (1 atoms): 6 s on 16 vCPUs (AMD EPYC).", "vibrations with the learned potential PET-OMat (108 atoms): 68 s on 16 vCPUs (Intel Xeon).", "search for sites, and vibrations, with the learned potential PET-OMat, 4 runs (88 to 108 atoms): 142 to 256 s each on 16 vCPUs (AMD EPYC).", "r²SCAN relaxation, 16 runs (88 to 108 atoms): 31 to 1,042 s each on 16 vCPUs (AMD EPYC, Intel Xeon).", "search for the boundary's structure with the learned potential PET-OMat, 3 runs (88 to 100 atoms): 54 to 67 s each on 16 vCPUs (AMD EPYC, Intel Xeon)."]}